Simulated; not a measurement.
{"material": "MoSi₂ on H-terminated diamond(110)", "family": "contacts to diamond", "design": {"semiconductor": "diamond", "face": "(110)", "contact": "MoSi2", "termination": "H"}, "name": "MoSi₂ on H-terminated diamond(110)", "semiconductor": "diamond", "semiconductor_face": "(110)", "contact": "MoSi2", "contact_structure": "MoSi₂ type", "contact_space_group": "I4/mmm", "spin": "none, so any magnetic order is left out", "terminating_element": "H", "segregated_element": null, "method": "Periodic cells of alternating semiconductor and contact, each with two interfaces and its own orientation of the contact, which takes the strain. The learned potential PET-MAD chose each cell's endings and arrangement. Our DFT code then relaxed all but the semiconductor's middle in r²SCAN (PAW, 480 eV). A barrier joins r²SCAN's Fermi level to the bulk's HSE06 band edges through the electrostatic potential in that middle, with spin–orbit coupling in the valence edge. It and the interface energy are means of the cell's two interfaces. The interface energy is against the bulk semiconductor and the strained contact, whose strain energy is the learned potential's, at the chemical potentials given, which are in the middle of any range that is left free, and against the pure element for any added atoms. That with no reservoir has each cell at the potentials that favour it least, of those that the two crystals allow. A relaxation has settled once its forces are under 0.12 eV/Å and the next step promises under 0.03 eV, or once they are under 0.35 eV/Å and two steps have gained under 0.03 eV.", "check_against_measurements": {"summary": "This method failed its comparison with measurements on such contacts. Against published hole barriers of 38 contacts on bare or terminated diamond, it was 0.62 eV off (root mean square), and 0.31 eV too high on average. The difference between two contacts or terminations was 0.66 eV off, which ties with the 0.67 eV of predicting none. Compounds and interface energies are unchecked. That comparison came before terminated faces were made to keep their order, and a rerun of most of those cases was no better. The calculated gap is 5.30 eV, against a measured 5.47 (as quoted by Baumann and Nemanich, Journal of Applied Physics 83, 2072, 1998). So these values are this method's, and aren't known to be a real contact's.", "properties": {}}, "notes": ["every interface is clean and at 0 K; the search lets the outer 3 to 4 Å of each crystal mix, which for a reactive metal can take up most or all of the contact, as that may be only 11 Å thick", "the search is short and can miss the lowest arrangement, and the barriers have no image lowering or band bending", "the k-mesh is shifted to leave out the zone's centre, so states at a band's very edge aren't sampled; a negative barrier means that the Fermi level lies in the band, and its size is rough", "VASP supplied the band edges' small steps from the k-mesh to the true extrema, and the spin–orbit shift", "each face has one terminating atom for each of its outer atoms, and the search favoured arrangements that keep that layer on it under the contact"], "caution": "Some of these results are doubtful; see the notes after them.", "electron_barrier_eV": 4.9, "hole_barrier_eV": 0.39, "hse06_band_gap_eV": 5.3, "interface_energy_J_per_m2": 1.41, "interface_energy_with_no_reservoir_J_per_m2": 1.41, "values_are": "means over the cells", "cells_without_a_result": 0, "barrier_standard_error_eV": 0.07, "barrier_standard_error_is": "from the 0.14 eV by which such a contact's cells usually scatter", "chemical_potentials_against_the_elements_eV": {"C": 0.0, "Mo": -0.71, "Si": -0.35}, "cells": [{"contact_face": "(001)", "contact_strains_percent": [5.5, -0.5], "area_angstrom2": 53.8, "formula": "C168H24Mo20Si40", "electron_barrier_eV": 4.9, "hole_barrier_eV": 0.4, "interface_energy_J_per_m2": 1.4, "rough_electron_barriers_at_the_semiconductors_upper_and_lower_faces_from_the_field_in_its_middle_eV": [5.04, 4.75], "k_mesh": [4, 4, 1], "largest_force_eV_per_angstrom": 0.226, "relaxation_settled": true, "thickest_mixed_layer_angstrom": 0.0, "contact_atoms": 60, "contact_atoms_over_3.6_angstrom_from_the_semiconductors": 60, "structure_from_the_learned_potential": {"lattice_angstrom": [[0.0, 7.121, 0.0], [-7.553, 0.0, 0.0], [-0.703, 2.356, 37.933]], "species": ["Si", "Si", "Si", "Si", "Si", "Mo", "Mo", "Mo", "Mo", "Mo", "Si", "Si", "Si", "Si", "Si", "H", "H", "H", "H", "H", "H", "H", "H", "H", "H", "H", "H", "C", "C", "C", "C", "C", "C", "C", "C", "C", "C", "C", "C", "C", "C", "C", "C", "C", "C", "C", "C", "C", "C", "C", "C", "C", "C", "C", "C", "C", "C", "C", "C", "C", "C", "C", "C", "C", "C", "C", "C", "C", "C", "C", "C", "C", "C", "C", "C", "C", "C", "C", "C", "C", "C", "C", "C", "C", "C", "C", "C", "C", "C", "C", "C", "C", "C", "C", "C", "C", "C", "C", "C", "C", "C", "C", "C", "C", "C", "C", "C", "C", "C", "C", "C", "C", "C", "C", "C", "C", "C", "C", "C", "C", "C", "C", "C", "C", "C", "C", "C", "C", "C", "C", "C", "C", "C", "C", "C", "C", "C", "C", "C", "C", "C", "C", "C", "C", "C", "C", "C", "C", "C", "C", "C", "C", "C", "C", "C", "C", "C", "C", "C", "C", "C", "C", "C", "C", "C", "C", "C", "C", "C", "C", "C", "C", "C", "C", "C", "C", "C", "C", "C", "C", "C", "C", "C", "C", "C", "C", "C", "C", "C", "C", "C", "C", "C", "C", "C", "H", "H", "H", "H", "H", "H", "H", "H", "H", "H", "H", "H", "Si", "Si", "Si", "Si", "Si", "Mo", "Mo", "Mo", "Mo", "Mo", "Si", "Si", "Si", "Si", "Si", "Si", "Si", "Si", "Si", "Si", "Mo", "Mo", "Mo", "Mo", "Mo", "Si", "Si", "Si", "Si", "Si", "Si", "Si", "Si", "Si", "Si", "Mo", "Mo", "Mo", "Mo", "Mo", "Si", "Si", "Si", "Si", "Si"], "cartesian_positions_angstrom": [[-0.742, 5.848, -15.754], [-2.253, 1.578, -15.745], [-3.764, 4.424, -15.744], [-6.782, 2.997, -15.746], [-5.272, 0.151, -15.745], [0.01, 0.862, -14.485], [-3.007, 6.561, -14.484], [-1.495, 3.712, -14.484], [-4.518, 2.286, -14.481], [-6.032, 5.136, -14.484], [-2.241, 1.573, -13.287], [-6.785, 2.996, -13.291], [-0.738, 5.849, -13.297], [-3.753, 4.424, -13.285], [-5.273, 0.148, -13.284], [-6.292, 4.77, -10.334], [-5.036, 3.245, -10.324], [-2.525, 6.808, -10.328], [-2.515, 3.251, -10.328], [-3.771, 1.197, -10.328], [-5.031, 6.8, -10.323], [-1.248, 1.197, -10.318], [-1.265, 4.758, -10.322], [-7.547, 6.808, -10.323], [-6.304, 1.205, -10.327], [-7.57, 3.253, -10.32], [-3.783, 4.765, -10.32], [-5.035, 2.648, -9.407], [-2.517, 2.651, -9.414], [-3.774, 1.796, -9.412], [-1.261, 5.358, -9.408], [-0.005, 2.654, -9.406], [-6.295, 5.357, -9.411], [-2.52, 6.214, -9.409], [-1.259, 1.798, -9.406], [-7.552, 6.211, -9.407], [-5.037, 6.207, -9.405], [-6.3, 1.8, -9.409], [-3.778, 5.36, -9.405], [-3.78, 0.885, -8.182], [-1.259, 0.884, -8.181], [-6.295, 4.445, -8.182], [-6.295, 0.886, -8.181], [-1.263, 4.448, -8.179], [-5.035, 3.564, -8.181], [-5.038, 0.003, -8.179], [-2.519, 3.562, -8.183], [-2.519, 0.006, -8.182], [-7.553, 0.003, -8.18], [-7.556, 3.566, -8.181], [-3.776, 4.446, -8.179], [-6.299, 1.779, -6.922], [-2.521, 6.233, -6.923], [-3.776, 1.779, -6.924], [-1.261, 1.777, -6.924], [-6.293, 5.337, -6.924], [-5.037, 6.229, -6.922], [-3.778, 5.34, -6.922], [-1.261, 5.342, -6.922], [0.002, 6.231, -6.921], [-2.517, 2.674, -6.922], [-7.557, 2.675, -6.924], [-5.037, 2.669, -6.924], [-2.52, 0.002, -5.665], [-5.038, 0.001, -5.666], [-7.554, 0.001, -5.664], [-1.26, 0.892, -5.662], [-3.776, 4.45, -5.663], [-6.296, 0.893, -5.662], [-3.779, 0.892, -5.663], [-2.518, 3.56, -5.661], [-6.295, 4.448, -5.665], [-7.555, 3.559, -5.662], [-5.035, 3.558, -5.663], [-1.26, 4.451, -5.665], [-2.519, 6.231, -4.407], [-5.036, 6.23, -4.407], [-7.554, 6.231, -4.406], [-5.035, 2.669, -4.404], [-1.258, 1.782, -4.403], [-6.294, 1.783, -4.404], [-2.518, 2.667, -4.405], [-6.296, 5.342, -4.407], [-3.777, 5.342, -4.405], [-3.777, 1.781, -4.404], [0.0, 2.669, -4.405], [-1.259, 5.342, -4.407], [0.0, 0.0, -3.147], [-1.259, 4.451, -3.147], [0.0, 3.561, -3.147], [-1.259, 0.89, -3.147], [-5.036, 0.0, -3.147], [-6.294, 4.451, -3.147], [-5.036, 3.561, -3.147], [-6.294, 0.89, -3.147], [-2.518, 0.0, -3.147], [-3.777, 4.451, -3.147], [-2.518, 3.561, -3.147], [-3.777, 0.89, -3.147], [-6.294, 1.78, -1.888], [0.0, 6.231, -1.888], [-6.294, 5.341, -1.888], [0.0, 2.67, -1.888], [-3.777, 1.78, -1.888], [-5.036, 6.231, -1.888], [-3.777, 5.341, -1.888], [-5.036, 2.67, -1.888], [-1.259, 1.78, -1.888], [-2.518, 6.231, -1.888], [-1.259, 5.341, -1.888], [-2.518, 2.67, -1.888], [-5.036, 3.561, -0.629], [-6.294, 0.89, -0.629], [-5.036, 0.0, -0.629], [-6.294, 4.451, -0.629], [-2.518, 3.561, -0.629], [-3.777, 0.89, -0.629], [-2.518, 0.0, -0.629], [-3.777, 4.451, -0.629], [0.0, 3.561, -0.629], [-1.259, 0.89, -0.629], [0.0, 0.0, -0.629], [-1.259, 4.451, -0.629], [-3.777, 5.341, 0.629], [-5.036, 2.67, 0.629], [-3.777, 1.78, 0.629], [-5.036, 6.231, 0.629], [-1.259, 5.341, 0.629], [-2.518, 2.67, 0.629], [-1.259, 1.78, 0.629], [-2.518, 6.231, 0.629], [-6.294, 5.341, 0.629], [-7.553, 2.67, 0.629], [-6.294, 1.78, 0.629], [-7.553, 6.231, 0.629], [-2.518, 0.0, 1.888], [-3.777, 4.451, 1.888], [-2.518, 3.561, 1.888], [-3.777, 0.89, 1.888], [0.0, 0.0, 1.888], [-1.259, 4.451, 1.888], [0.0, 3.561, 1.888], [-1.259, 0.89, 1.888], [-5.036, 0.0, 1.888], [-6.294, 4.451, 1.888], [-5.036, 3.561, 1.888], [-6.294, 0.89, 1.888], [-1.259, 1.78, 3.147], [-2.518, 6.231, 3.147], [-1.259, 5.341, 3.147], [-2.518, 2.67, 3.147], [-6.294, 1.78, 3.147], [-7.553, 6.231, 3.147], [-6.294, 5.341, 3.147], [-7.553, 2.67, 3.147], [-3.777, 1.78, 3.147], [-5.036, 6.231, 3.147], [-3.777, 5.341, 3.147], [-5.036, 2.67, 3.147], [-7.553, 3.56, 4.407], [-2.518, 3.561, 4.406], [-1.256, 0.892, 4.409], [-5.036, 3.564, 4.404], [-1.259, 4.449, 4.406], [-3.774, 0.89, 4.405], [-5.033, 0.0, 4.406], [-6.295, 4.451, 4.406], [0.001, -0.002, 4.408], [-3.776, 4.45, 4.406], [-2.514, 0.001, 4.407], [-6.293, 0.889, 4.406], [0.004, 2.668, 5.664], [-6.288, 5.345, 5.664], [-1.255, 5.344, 5.665], [-7.548, 6.224, 5.665], [-2.513, 2.67, 5.666], [-3.771, 1.786, 5.661], [-6.291, 1.787, 5.661], [-5.03, 6.228, 5.665], [-1.255, 1.788, 5.666], [-5.03, 2.666, 5.658], [-2.515, 6.223, 5.664], [-3.774, 5.343, 5.664], [-7.547, 3.581, 6.89], [-3.771, 0.872, 6.886], [-7.551, 0.018, 6.891], [-5.033, 0.023, 6.893], [-6.293, 0.875, 6.889], [-6.288, 4.431, 6.889], [-1.258, 0.87, 6.893], [-2.515, 0.017, 6.891], [-2.51, 3.581, 6.897], [-1.251, 4.435, 6.897], [-5.03, 3.574, 6.89], [-3.772, 4.432, 6.895], [0.016, 2.99, 7.81], [-3.772, 1.466, 7.805], [-7.554, 6.544, 7.809], [-6.288, 1.472, 7.806], [-2.511, 2.989, 7.816], [-5.031, 6.557, 7.816], [-1.256, 1.454, 7.819], [-6.287, 5.029, 7.806], [-2.516, 6.546, 7.811], [-1.248, 5.021, 7.821], [-3.774, 5.024, 7.816], [-5.029, 2.975, 7.805], [-2.193, 6.069, 10.714], [-3.713, 1.789, 10.715], [-0.676, 3.218, 10.716], [-5.221, 4.646, 10.73], [-6.724, 0.363, 10.734], [-2.954, 3.932, 11.915], [-1.441, 1.082, 11.916], [-5.975, 2.506, 11.92], [-4.464, 6.78, 11.92], [-7.484, 5.355, 11.921], [-2.196, 6.067, 13.179], [-3.704, 1.795, 13.179], [-0.687, 3.22, 13.18], [-5.216, 4.641, 13.185], [-6.728, 0.371, 13.189], [-2.954, 3.931, 14.467], [-1.444, 1.083, 14.468], [-7.487, 5.355, 14.471], [-5.975, 2.507, 14.471], [-4.464, 6.78, 14.47], [-5.22, 4.644, 15.751], [-3.709, 1.795, 15.751], [-2.199, 6.068, 15.75], [-0.688, 3.219, 15.751], [-6.731, 0.371, 15.752], [-2.954, 3.932, 17.025], [-1.444, 1.084, 17.024], [-7.486, 5.356, 17.025], [-5.975, 2.508, 17.025], [-4.464, 6.781, 17.025], [-5.221, 4.644, 18.343], [-3.711, 1.796, 18.342], [-2.2, 6.068, 18.342], [-0.69, 3.22, 18.342], [-6.732, 0.371, 18.343], [-7.487, 5.356, 19.616], [-5.977, 2.508, 19.616], [-4.466, 6.781, 19.616], [-2.956, 3.932, 19.617], [-1.445, 1.084, 19.614], [-5.221, 4.645, 20.899], [-3.711, 1.796, 20.897], [-2.2, 6.069, 20.897], [-0.69, 3.22, 20.896], [-6.732, 0.372, 20.897]]}, "structure_relaxed_in_r2scan": {"lattice_angstrom": [[0.0, 7.121, 0.0], [-7.553, 0.0, 0.0], [-0.704, 2.358, 37.886]], "species": ["Si", "Si", "Si", "Si", "Si", "Mo", "Mo", "Mo", "Mo", "Mo", "Si", "Si", "Si", "Si", "Si", "H", "H", "H", "H", "H", "H", "H", "H", "H", "H", "H", "H", "C", "C", "C", "C", "C", "C", "C", "C", "C", "C", "C", "C", "C", "C", "C", "C", "C", "C", "C", "C", "C", "C", "C", "C", "C", "C", "C", "C", "C", "C", "C", "C", "C", "C", "C", "C", "C", "C", "C", "C", "C", "C", "C", "C", "C", "C", "C", "C", "C", "C", "C", "C", "C", "C", "C", "C", "C", "C", "C", "C", "C", "C", "C", "C", "C", "C", "C", "C", "C", "C", "C", "C", "C", "C", "C", "C", "C", "C", "C", "C", "C", "C", "C", "C", "C", "C", "C", "C", "C", "C", "C", "C", "C", "C", "C", "C", "C", "C", "C", "C", "C", "C", "C", "C", "C", "C", "C", "C", "C", "C", "C", "C", "C", "C", "C", "C", "C", "C", "C", "C", "C", "C", "C", "C", "C", "C", "C", "C", "C", "C", "C", "C", "C", "C", "C", "C", "C", "C", "C", "C", "C", "C", "C", "C", "C", "C", "C", "C", "C", "C", "C", "C", "C", "C", "C", "C", "C", "C", "C", "C", "C", "C", "C", "C", "C", "C", "C", "C", "H", "H", "H", "H", "H", "H", "H", "H", "H", "H", "H", "H", "Si", "Si", "Si", "Si", "Si", "Mo", "Mo", "Mo", "Mo", "Mo", "Si", "Si", "Si", "Si", "Si", "Si", "Si", "Si", "Si", "Si", "Mo", "Mo", "Mo", "Mo", "Mo", "Si", "Si", "Si", "Si", "Si", "Si", "Si", "Si", "Si", "Si", "Mo", "Mo", "Mo", "Mo", "Mo", "Si", "Si", "Si", "Si", "Si"], "cartesian_positions_angstrom": [[-0.739, 5.847, -15.687], [-2.25, 1.574, -15.686], [-3.761, 4.422, -15.686], [-6.782, 2.999, -15.686], [-5.271, 0.15, -15.685], [0.016, 0.862, -14.4], [-3.006, 6.559, -14.399], [-1.495, 3.71, -14.399], [-4.516, 2.286, -14.4], [-6.026, 5.134, -14.399], [-2.25, 1.574, -13.224], [-6.781, 2.998, -13.224], [-0.739, 5.847, -13.227], [-3.76, 4.422, -13.222], [-5.27, 0.15, -13.221], [-6.297, 4.759, -10.341], [-5.038, 3.244, -10.339], [-2.513, 6.803, -10.335], [-2.514, 3.243, -10.339], [-3.778, 1.21, -10.337], [-5.036, 6.809, -10.333], [-1.256, 1.205, -10.336], [-1.252, 4.77, -10.343], [-7.544, 6.806, -10.342], [-6.293, 1.201, -10.338], [-7.546, 3.249, -10.338], [-3.774, 4.766, -10.337], [-5.037, 2.652, -9.42], [-2.513, 2.653, -9.42], [-3.774, 1.801, -9.418], [-1.253, 5.358, -9.422], [0.002, 2.655, -9.421], [-6.292, 5.354, -9.425], [-2.514, 6.211, -9.417], [-1.254, 1.799, -9.42], [-7.547, 6.215, -9.423], [-5.035, 6.212, -9.417], [-6.296, 1.795, -9.422], [-3.775, 5.359, -9.418], [-3.776, 0.888, -8.186], [-1.258, 0.889, -8.189], [-6.291, 4.446, -8.19], [-6.291, 0.885, -8.188], [-1.256, 4.448, -8.188], [-5.03, 3.566, -8.186], [-5.033, 0.001, -8.188], [-2.516, 3.564, -8.188], [-2.516, 0.005, -8.186], [-7.553, 0.005, -8.19], [-7.551, 3.564, -8.19], [-3.773, 4.451, -8.187], [-6.293, 1.778, -6.926], [-2.515, 6.231, -6.925], [-3.774, 1.782, -6.924], [-1.254, 1.779, -6.925], [-6.295, 5.338, -6.926], [-5.037, 6.23, -6.925], [-3.776, 5.341, -6.923], [-1.256, 5.34, -6.926], [0.001, 6.234, -6.928], [-2.514, 2.672, -6.925], [-7.549, 2.673, -6.927], [-5.035, 2.67, -6.926], [-2.517, -0.0, -5.666], [-5.032, -0.001, -5.666], [-7.551, 0.0, -5.668], [-1.257, 0.89, -5.665], [-3.776, 4.451, -5.664], [-6.291, 0.89, -5.666], [-3.775, 0.892, -5.666], [-2.517, 3.56, -5.664], [-6.294, 4.449, -5.665], [-7.554, 3.56, -5.666], [-5.034, 3.559, -5.668], [-1.258, 4.452, -5.667], [-2.516, 6.232, -4.406], [-5.035, 6.232, -4.406], [-7.55, 6.233, -4.408], [-5.036, 2.671, -4.407], [-1.259, 1.78, -4.406], [-6.295, 1.779, -4.406], [-2.517, 2.671, -4.406], [-6.293, 5.34, -4.406], [-3.775, 5.342, -4.406], [-3.776, 1.78, -4.407], [0.0, 2.671, -4.407], [-1.256, 5.342, -4.408], [0.0, 0.0, -3.147], [-1.259, 4.451, -3.147], [0.0, 3.561, -3.147], [-1.259, 0.89, -3.147], [-5.036, 0.0, -3.147], [-6.294, 4.451, -3.147], [-5.036, 3.561, -3.147], [-6.294, 0.89, -3.147], [-2.518, 0.0, -3.147], [-3.777, 4.451, -3.147], [-2.518, 3.561, -3.147], [-3.777, 0.89, -3.147], [-6.294, 1.78, -1.888], [0.0, 6.231, -1.888], [-6.294, 5.341, -1.888], [0.0, 2.67, -1.888], [-3.777, 1.78, -1.888], [-5.036, 6.231, -1.888], [-3.777, 5.341, -1.888], [-5.036, 2.67, -1.888], [-1.259, 1.78, -1.888], [-2.518, 6.231, -1.888], [-1.259, 5.341, -1.888], [-2.518, 2.67, -1.888], [-5.036, 3.561, -0.629], [-6.294, 0.89, -0.629], [-5.036, 0.0, -0.629], [-6.294, 4.451, -0.629], [-2.518, 3.561, -0.629], [-3.777, 0.89, -0.629], [-2.518, 0.0, -0.629], [-3.777, 4.451, -0.629], [0.0, 3.561, -0.629], [-1.259, 0.89, -0.629], [0.0, 0.0, -0.629], [-1.259, 4.451, -0.629], [-3.777, 5.341, 0.629], [-5.036, 2.67, 0.629], [-3.777, 1.78, 0.629], [-5.036, 6.231, 0.629], [-1.259, 5.341, 0.629], [-2.518, 2.67, 0.629], [-1.259, 1.78, 0.629], [-2.518, 6.231, 0.629], [-6.294, 5.341, 0.629], [-7.553, 2.67, 0.629], [-6.294, 1.78, 0.629], [-7.553, 6.231, 0.629], [-2.518, 0.0, 1.888], [-3.777, 4.451, 1.888], [-2.518, 3.561, 1.888], [-3.777, 0.89, 1.888], [0.0, 0.0, 1.888], [-1.259, 4.451, 1.888], [0.0, 3.561, 1.888], [-1.259, 0.89, 1.888], [-5.036, 0.0, 1.888], [-6.294, 4.451, 1.888], [-5.036, 3.561, 1.888], [-6.294, 0.89, 1.888], [-1.259, 1.78, 3.147], [-2.518, 6.231, 3.147], [-1.259, 5.341, 3.147], [-2.518, 2.67, 3.147], [-6.294, 1.78, 3.147], [-7.553, 6.231, 3.147], [-6.294, 5.341, 3.147], [-7.553, 2.67, 3.147], [-3.777, 1.78, 3.147], [-5.036, 6.231, 3.147], [-3.777, 5.341, 3.147], [-5.036, 2.67, 3.147], [-7.554, 3.558, 4.409], [-2.516, 3.558, 4.407], [-1.259, 0.89, 4.407], [-5.034, 3.559, 4.407], [-1.259, 4.453, 4.407], [-3.778, 0.892, 4.405], [-5.037, -0.001, 4.407], [-6.294, 4.451, 4.407], [0.0, -0.002, 4.406], [-3.775, 4.452, 4.408], [-2.52, -0.001, 4.405], [-6.296, 0.892, 4.406], [-0.0, 2.666, 5.671], [-6.294, 5.344, 5.67], [-1.259, 5.344, 5.671], [-7.553, 6.229, 5.669], [-2.519, 2.667, 5.672], [-3.777, 1.782, 5.669], [-6.294, 1.783, 5.669], [-5.036, 6.229, 5.671], [-1.26, 1.783, 5.67], [-5.035, 2.667, 5.669], [-2.518, 6.229, 5.668], [-3.777, 5.345, 5.671], [-7.554, 3.579, 6.899], [-3.775, 0.872, 6.902], [-7.553, 0.018, 6.903], [-5.034, 0.02, 6.903], [-6.294, 0.872, 6.902], [-6.295, 4.431, 6.899], [-1.26, 0.872, 6.903], [-2.518, 0.019, 6.9], [-2.517, 3.578, 6.905], [-1.258, 4.433, 6.903], [-5.036, 3.578, 6.9], [-3.777, 4.432, 6.902], [-0.002, 2.987, 7.818], [-3.774, 1.46, 7.824], [-7.553, 6.549, 7.823], [-6.294, 1.458, 7.823], [-2.518, 2.984, 7.822], [-5.033, 6.555, 7.824], [-1.26, 1.465, 7.82], [-6.298, 5.026, 7.816], [-2.519, 6.55, 7.82], [-1.261, 5.022, 7.823], [-3.779, 5.026, 7.82], [-5.037, 2.99, 7.82], [-2.199, 6.068, 10.705], [-3.708, 1.795, 10.706], [-0.688, 3.221, 10.708], [-5.219, 4.644, 10.71], [-6.731, 0.371, 10.712], [-2.954, 3.932, 11.884], [-1.444, 1.084, 11.883], [-5.975, 2.508, 11.883], [-4.465, 6.78, 11.883], [-7.487, 5.356, 11.884], [-2.198, 6.068, 13.168], [-3.709, 1.796, 13.168], [-0.688, 3.22, 13.169], [-5.219, 4.644, 13.17], [-6.73, 0.372, 13.171], [-2.954, 3.932, 14.45], [-1.444, 1.083, 14.45], [-7.486, 5.356, 14.45], [-5.975, 2.508, 14.45], [-4.464, 6.781, 14.45], [-5.22, 4.644, 15.739], [-3.709, 1.796, 15.74], [-2.198, 6.068, 15.74], [-0.688, 3.22, 15.74], [-6.73, 0.372, 15.739], [-2.954, 3.932, 17.01], [-1.443, 1.084, 17.01], [-7.486, 5.356, 17.01], [-5.975, 2.508, 17.01], [-4.464, 6.78, 17.01], [-5.22, 4.644, 18.359], [-3.709, 1.796, 18.359], [-2.198, 6.069, 18.359], [-0.688, 3.22, 18.359], [-6.73, 0.372, 18.359], [-7.486, 5.356, 19.629], [-5.975, 2.508, 19.629], [-4.464, 6.78, 19.629], [-2.954, 3.932, 19.629], [-1.443, 1.084, 19.63], [-5.22, 4.644, 20.919], [-3.709, 1.796, 20.919], [-2.199, 6.068, 20.919], [-0.688, 3.22, 20.919], [-6.73, 0.372, 20.919]]}}, {"contact_face": "(101)", "contact_strains_percent": [3.0, -3.5], "area_angstrom2": 53.8, "formula": "C180H24Mo20Si40", "electron_barrier_eV": 4.9, "hole_barrier_eV": 0.4, "interface_energy_J_per_m2": 1.47, "rough_electron_barriers_at_the_semiconductors_upper_and_lower_faces_from_the_field_in_its_middle_eV": [4.82, 4.98], "k_mesh": [6, 2, 1], "largest_force_eV_per_angstrom": 0.212, "relaxation_settled": true, "thickest_mixed_layer_angstrom": 0.0, "contact_atoms": 60, "contact_atoms_over_3.6_angstrom_from_the_semiconductors": 60, "structure_from_the_learned_potential": {"lattice_angstrom": [[-2.518, 3.561, 0.0], [-10.071, -7.121, 0.0], [0.02, 1.45, 38.61]], "species": ["Si", "Si", "Si", "Si", "Si", "Si", "Si", "Si", "Mo", "Mo", "Mo", "Mo", "Si", "Si", "Si", "Si", "H", "H", "H", "H", "H", "H", "H", "H", "H", "H", "H", "H", "C", "C", "C", "C", "C", "C", "C", "C", "C", "C", "C", "C", "C", "C", "C", "C", "C", "C", "C", "C", "C", "C", "C", "C", "C", "C", "C", "C", "C", "C", "C", "C", "C", "C", "C", "C", "C", "C", "C", "C", "C", "C", "C", "C", "C", "C", "C", "C", "C", "C", "C", "C", "C", "C", "C", "C", "C", "C", "C", "C", "C", "C", "C", "C", "C", "C", "C", "C", "C", "C", "C", "C", "C", "C", "C", "C", "C", "C", "C", "C", "C", "C", "C", "C", "C", "C", "C", "C", "C", "C", "C", "C", "C", "C", "C", "C", "C", "C", "C", "C", "C", "C", "C", "C", "C", "C", "C", "C", "C", "C", "C", "C", "C", "C", "C", "C", "C", "C", "C", "C", "C", "C", "C", "C", "C", "C", "C", "C", "C", "C", "C", "C", "C", "C", "C", "C", "C", "C", "C", "C", "C", "C", "C", "C", "C", "C", "C", "C", "C", "C", "C", "C", "C", "C", "C", "C", "C", "C", "C", "C", "C", "C", "C", "C", "C", "C", "C", "C", "C", "C", "C", "C", "C", "C", "C", "C", "C", "C", "C", "C", "H", "H", "H", "H", "H", "H", "H", "H", "H", "H", "H", "H", "Si", "Si", "Si", "Si", "Mo", "Mo", "Mo", "Mo", "Si", "Si", "Si", "Si", "Si", "Si", "Si", "Si", "Mo", "Mo", "Mo", "Mo", "Si", "Si", "Si", "Si", "Si", "Si", "Si", "Si", "Mo", "Mo", "Mo", "Mo", "Si", "Si", "Si", "Si", "Si", "Si", "Si", "Si", "Mo", "Mo", "Mo", "Mo"], "cartesian_positions_angstrom": [[-1.967, 1.453, -14.753], [-3.854, -1.217, -14.754], [-10.149, -2.998, -14.754], [-5.744, -3.888, -14.755], [-5.824, 0.059, -13.774], [-9.602, -5.284, -13.771], [-7.712, -2.611, -13.772], [-1.416, -0.829, -13.769], [-3.43, 0.449, -12.87], [-11.612, -4.002, -12.867], [-5.319, -2.221, -12.87], [-7.207, -4.893, -12.871], [-2.943, -1.833, -11.962], [-9.236, -3.615, -11.961], [-7.347, -0.938, -11.957], [-1.053, 0.84, -11.948], [-8.806, -5.656, -9.074], [-7.546, -4.137, -9.063], [-3.782, -2.095, -9.062], [-3.773, 1.471, -9.066], [-1.261, 1.469, -9.067], [-5.033, -0.569, -9.075], [-2.512, -0.58, -9.06], [-7.553, -0.579, -9.062], [-6.293, -2.094, -9.066], [-8.807, -2.09, -9.066], [-10.061, -4.139, -9.07], [-2.511, 2.99, -9.068], [-5.031, 0.021, -8.153], [-2.518, 0.021, -8.148], [-11.326, -2.687, -8.153], [-3.774, 0.879, -8.149], [-6.292, 0.871, -8.145], [-7.549, -3.538, -8.149], [-10.068, -3.541, -8.155], [-1.259, 0.87, -8.151], [-5.035, -3.539, -8.147], [-6.292, -2.683, -8.147], [-8.809, -2.687, -8.151], [-10.068, -7.098, -8.152], [-5.034, -0.891, -6.924], [-3.773, 1.787, -6.918], [-2.515, -0.891, -6.92], [-8.808, -5.338, -6.922], [-3.775, -1.774, -6.92], [-6.293, -1.773, -6.92], [-7.551, -4.453, -6.923], [-10.066, -4.453, -6.926], [-2.515, 2.673, -6.925], [-7.554, -0.892, -6.921], [-8.812, -1.779, -6.922], [-11.328, -5.336, -6.926], [-2.517, 0.004, -5.66], [-7.549, -3.561, -5.664], [-11.327, -2.67, -5.665], [-6.294, 0.894, -5.659], [-7.553, 0.001, -5.662], [-3.778, 0.894, -5.662], [-1.256, 0.894, -5.664], [-5.036, -0.0, -5.663], [-10.069, -7.121, -5.663], [-10.068, -3.562, -5.667], [-6.292, -2.665, -5.662], [-8.808, -2.67, -5.661], [-5.035, -0.891, -4.405], [-2.512, 2.668, -4.405], [-2.516, -0.889, -4.404], [-7.554, -4.45, -4.406], [-6.298, -1.776, -4.402], [-3.775, 1.782, -4.403], [-11.325, -5.343, -4.404], [-8.812, -5.341, -4.406], [-10.07, -4.449, -4.407], [-3.775, -1.777, -4.401], [-7.557, -0.889, -4.405], [-8.813, -1.78, -4.404], [-2.518, 0.0, -3.147], [-3.777, -2.67, -3.147], [0.0, 0.0, -3.147], [-3.777, 0.89, -3.147], [-10.071, -3.561, -3.147], [-1.259, 0.89, -3.147], [-7.553, -3.561, -3.147], [-8.812, -6.231, -3.147], [-5.036, -3.561, -3.147], [-8.812, -2.67, -3.147], [-5.036, 0.0, -3.147], [-6.294, -2.67, -3.147], [-1.259, 1.78, -1.888], [-2.518, -0.89, -1.888], [-8.812, -5.341, -1.888], [-2.518, 2.67, -1.888], [-8.812, -1.78, -1.888], [-10.071, -4.451, -1.888], [-6.294, -1.78, -1.888], [-7.553, -4.451, -1.888], [-3.777, -1.78, -1.888], [-7.553, -0.89, -1.888], [-3.777, 1.78, -1.888], [-5.036, -0.89, -1.888], [-10.071, -3.561, -0.629], [-1.259, 0.89, -0.629], [-7.553, -3.561, -0.629], [-8.812, -6.231, -0.629], [-5.036, -3.561, -0.629], [-8.812, -2.67, -0.629], [-5.036, 0.0, -0.629], [-6.294, -2.67, -0.629], [-2.518, 0.0, -0.629], [-3.777, -2.67, -0.629], [0.0, 0.0, -0.629], [-3.777, 0.89, -0.629], [-8.812, -1.78, 0.629], [-10.071, -4.451, 0.629], [-6.294, -1.78, 0.629], [-7.553, -4.451, 0.629], [-3.777, -1.78, 0.629], [-7.553, -0.89, 0.629], [-3.777, 1.78, 0.629], [-5.036, -0.89, 0.629], [-11.33, -5.341, 0.629], [-2.518, -0.89, 0.629], [-8.812, -5.341, 0.629], [-2.518, 2.67, 0.629], [-5.036, -3.561, 1.888], [-8.812, -2.67, 1.888], [-5.036, 0.0, 1.888], [-6.294, -2.67, 1.888], [-2.518, 0.0, 1.888], [-3.777, -2.67, 1.888], [0.0, 0.0, 1.888], [-3.777, 0.89, 1.888], [-10.071, -3.561, 1.888], [-1.259, 0.89, 1.888], [-7.553, -3.561, 1.888], [-11.33, -2.67, 1.888], [-3.777, -1.78, 3.147], [-7.553, -0.89, 3.147], [-3.777, 1.78, 3.147], [-5.036, -0.89, 3.147], [-1.259, 1.78, 3.147], [-2.518, -0.89, 3.147], [-8.812, -5.341, 3.147], [-2.518, 2.67, 3.147], [-8.812, -1.78, 3.147], [-10.071, -4.451, 3.147], [-6.294, -1.78, 3.147], [-7.553, -4.451, 3.147], [-5.034, 0.0, 4.406], [-6.293, 0.89, 4.406], [-1.257, 0.895, 4.411], [-2.515, 0.001, 4.407], [-3.776, 0.891, 4.407], [-5.033, -3.563, 4.406], [-10.071, -7.119, 4.403], [-10.068, -3.56, 4.406], [-6.291, -2.671, 4.406], [-8.809, -2.671, 4.406], [-7.55, -3.561, 4.406], [-11.328, -2.671, 4.406], [-5.039, -0.887, 5.664], [-7.556, -0.89, 5.667], [-3.777, -1.774, 5.662], [-2.516, 2.675, 5.662], [-3.775, 1.785, 5.664], [-2.517, -0.887, 5.666], [-6.295, -1.78, 5.663], [-11.33, -5.336, 5.668], [-8.816, -1.78, 5.664], [-8.81, -5.34, 5.662], [-10.069, -4.449, 5.664], [-7.554, -4.448, 5.666], [-6.297, 0.891, 6.917], [-6.298, -2.666, 6.922], [-1.255, 0.89, 6.92], [-5.034, 0.004, 6.92], [-3.773, 0.893, 6.922], [-2.515, -0.001, 6.923], [-5.04, -3.558, 6.923], [-8.813, -2.67, 6.919], [-12.584, -3.562, 6.922], [-11.329, -2.663, 6.923], [-7.554, -3.56, 6.923], [-10.074, -3.559, 6.921], [-6.291, -1.771, 8.181], [-2.515, -0.897, 8.178], [-5.03, -0.89, 8.177], [-3.775, -1.777, 8.176], [-7.554, -0.892, 8.18], [-1.258, 1.784, 8.178], [-7.551, -4.45, 8.183], [-2.517, 2.667, 8.181], [-10.07, -4.451, 8.182], [-8.812, -1.777, 8.178], [-8.81, -5.336, 8.186], [-3.774, 1.783, 8.183], [-8.812, -2.685, 9.41], [-5.036, -3.539, 9.409], [-2.518, 0.016, 9.407], [-1.261, 0.873, 9.406], [-6.294, 0.877, 9.408], [-6.292, -2.68, 9.411], [-7.55, -3.534, 9.409], [-10.074, -7.101, 9.406], [-11.333, -2.687, 9.417], [-10.072, -3.54, 9.412], [-5.036, 0.022, 9.406], [-3.774, 0.874, 9.413], [-8.805, -2.09, 10.33], [-7.554, -0.575, 10.327], [-3.773, -2.091, 10.327], [-1.262, 1.464, 10.326], [-10.071, -4.134, 10.33], [-2.517, -0.583, 10.325], [-6.291, -2.088, 10.33], [-7.558, -4.124, 10.329], [-2.526, 2.985, 10.32], [-8.813, -5.657, 10.339], [-5.037, -0.571, 10.325], [-3.769, 1.466, 10.332], [-9.054, -2.191, 13.103], [-2.756, -0.406, 13.103], [-10.937, -4.86, 13.109], [-4.647, -3.08, 13.112], [-0.379, -0.023, 14.02], [-6.675, -1.803, 14.021], [-4.786, 0.87, 14.023], [-8.562, -4.472, 14.023], [-4.279, -1.41, 14.925], [-2.39, 1.258, 14.925], [-6.168, -4.084, 14.925], [-10.573, -3.192, 14.927], [-1.843, -1.025, 15.904], [-10.026, -5.476, 15.903], [-6.249, -0.135, 15.904], [-8.137, -2.806, 15.904], [-5.723, -2.423, 16.938], [-7.611, -5.094, 16.938], [-12.017, -4.203, 16.938], [-3.835, 0.247, 16.938], [-7.709, -1.154, 17.907], [-9.598, -3.824, 17.907], [-1.415, 0.627, 17.907], [-3.303, -2.043, 17.907], [-7.15, -3.443, 18.885], [-9.039, -6.114, 18.885], [-3.374, 1.898, 18.885], [-5.262, -0.773, 18.885], [-4.729, -3.066, 19.879], [-9.135, -2.176, 19.879], [-11.024, -4.846, 19.879], [-2.841, -0.395, 19.879], [-6.71, -1.799, 20.875], [-8.598, -4.469, 20.876], [-0.415, -0.018, 20.876], [-4.821, 0.872, 20.876], [-6.151, -4.088, 21.853], [-10.557, -3.198, 21.853], [-2.374, 1.253, 21.853], [-4.262, -1.418, 21.852], [-6.253, -0.147, 22.82], [-8.141, -2.818, 22.82], [-10.029, -5.488, 22.821], [-1.846, -1.037, 22.821]]}, "structure_relaxed_in_r2scan": {"lattice_angstrom": [[-2.518, 3.561, 0.0], [-10.071, -7.121, 0.0], [-0.0, 1.453, 38.671]], "species": ["Si", "Si", "Si", "Si", "Si", "Si", "Si", "Si", "Mo", "Mo", "Mo", "Mo", "Si", "Si", "Si", "Si", "H", "H", "H", "H", "H", "H", "H", "H", "H", "H", "H", "H", "C", "C", "C", "C", "C", "C", "C", "C", "C", "C", "C", "C", "C", "C", "C", "C", "C", "C", "C", "C", "C", "C", "C", "C", "C", "C", "C", "C", "C", "C", "C", "C", "C", "C", "C", "C", "C", "C", "C", "C", "C", "C", "C", "C", "C", "C", "C", "C", "C", "C", "C", "C", "C", "C", "C", "C", "C", "C", "C", "C", "C", "C", "C", "C", "C", "C", "C", "C", "C", "C", "C", "C", "C", "C", "C", "C", "C", "C", "C", "C", "C", "C", "C", "C", "C", "C", "C", "C", "C", "C", "C", "C", "C", "C", "C", "C", "C", "C", "C", "C", "C", "C", "C", "C", "C", "C", "C", "C", "C", "C", "C", "C", "C", "C", "C", "C", "C", "C", "C", "C", "C", "C", "C", "C", "C", "C", "C", "C", "C", "C", "C", "C", "C", "C", "C", "C", "C", "C", "C", "C", "C", "C", "C", "C", "C", "C", "C", "C", "C", "C", "C", "C", "C", "C", "C", "C", "C", "C", "C", "C", "C", "C", "C", "C", "C", "C", "C", "C", "C", "C", "C", "C", "C", "C", "C", "C", "C", "C", "C", "C", "H", "H", "H", "H", "H", "H", "H", "H", "H", "H", "H", "H", "Si", "Si", "Si", "Si", "Mo", "Mo", "Mo", "Mo", "Si", "Si", "Si", "Si", "Si", "Si", "Si", "Si", "Mo", "Mo", "Mo", "Mo", "Si", "Si", "Si", "Si", "Si", "Si", "Si", "Si", "Mo", "Mo", "Mo", "Mo", "Si", "Si", "Si", "Si", "Si", "Si", "Si", "Si", "Mo", "Mo", "Mo", "Mo"], "cartesian_positions_angstrom": [[-1.97, 1.458, -14.754], [-3.858, -1.213, -14.754], [-10.152, -2.993, -14.754], [-5.746, -3.883, -14.754], [-5.833, 0.057, -13.798], [-9.61, -5.284, -13.799], [-7.721, -2.613, -13.798], [-1.427, -0.834, -13.798], [-3.444, 0.457, -12.88], [-11.626, -3.993, -12.881], [-5.332, -2.213, -12.881], [-7.22, -4.883, -12.88], [-2.953, -1.828, -11.995], [-9.248, -3.608, -11.995], [-7.359, -0.938, -11.996], [-1.065, 0.843, -11.997], [-8.806, -5.66, -9.082], [-7.548, -4.131, -9.081], [-3.782, -2.101, -9.078], [-3.78, 1.461, -9.078], [-1.258, 1.458, -9.077], [-5.035, -0.572, -9.082], [-2.515, -0.568, -9.077], [-7.551, -0.576, -9.08], [-6.29, -2.099, -9.083], [-8.809, -2.098, -9.079], [-10.065, -4.133, -9.077], [-2.514, 2.996, -9.078], [-5.035, 0.017, -8.163], [-2.52, 0.02, -8.158], [-11.324, -2.687, -8.162], [-3.779, 0.872, -8.159], [-6.295, 0.867, -8.161], [-7.548, -3.541, -8.163], [-10.067, -3.54, -8.16], [-1.259, 0.869, -8.158], [-5.036, -3.544, -8.162], [-6.291, -2.686, -8.163], [-8.808, -2.69, -8.162], [-10.067, -7.098, -8.158], [-5.034, -0.893, -6.93], [-3.775, 1.783, -6.926], [-2.518, -0.894, -6.927], [-8.811, -5.338, -6.928], [-3.777, -1.78, -6.93], [-6.294, -1.777, -6.929], [-7.552, -4.452, -6.93], [-10.07, -4.452, -6.929], [-2.515, 2.668, -6.928], [-7.552, -0.892, -6.929], [-8.811, -1.779, -6.928], [-11.327, -5.34, -6.927], [-2.518, -0.001, -5.664], [-7.55, -3.562, -5.665], [-11.328, -2.671, -5.665], [-6.295, 0.891, -5.665], [-7.553, -0.0, -5.665], [-3.777, 0.889, -5.663], [-1.258, 0.889, -5.665], [-5.038, -0.0, -5.667], [-10.07, -7.121, -5.665], [-10.067, -3.56, -5.666], [-6.293, -2.67, -5.667], [-8.808, -2.67, -5.664], [-5.036, -0.891, -4.407], [-2.516, 2.669, -4.406], [-2.518, -0.891, -4.406], [-7.552, -4.451, -4.406], [-6.295, -1.781, -4.407], [-3.776, 1.782, -4.406], [-11.329, -5.341, -4.406], [-8.81, -5.34, -4.407], [-10.07, -4.452, -4.407], [-3.776, -1.78, -4.406], [-7.553, -0.892, -4.406], [-8.812, -1.78, -4.406], [-2.518, 0.0, -3.147], [-3.777, -2.67, -3.147], [0.0, 0.0, -3.147], [-3.777, 0.89, -3.147], [-10.071, -3.561, -3.147], [-1.259, 0.89, -3.147], [-7.553, -3.561, -3.147], [-8.812, -6.231, -3.147], [-5.036, -3.561, -3.147], [-8.812, -2.67, -3.147], [-5.036, 0.0, -3.147], [-6.294, -2.67, -3.147], [-1.259, 1.78, -1.888], [-2.518, -0.89, -1.888], [-8.812, -5.341, -1.888], [-2.518, 2.67, -1.888], [-8.812, -1.78, -1.888], [-10.071, -4.451, -1.888], [-6.294, -1.78, -1.888], [-7.553, -4.451, -1.888], [-3.777, -1.78, -1.888], [-7.553, -0.89, -1.888], [-3.777, 1.78, -1.888], [-5.036, -0.89, -1.888], [-10.071, -3.561, -0.629], [-1.259, 0.89, -0.629], [-7.553, -3.561, -0.629], [-8.812, -6.231, -0.629], [-5.036, -3.561, -0.629], [-8.812, -2.67, -0.629], [-5.036, 0.0, -0.629], [-6.294, -2.67, -0.629], [-2.518, 0.0, -0.629], [-3.777, -2.67, -0.629], [0.0, 0.0, -0.629], [-3.777, 0.89, -0.629], [-8.812, -1.78, 0.629], [-10.071, -4.451, 0.629], [-6.294, -1.78, 0.629], [-7.553, -4.451, 0.629], [-3.777, -1.78, 0.629], [-7.553, -0.89, 0.629], [-3.777, 1.78, 0.629], [-5.036, -0.89, 0.629], [-11.33, -5.341, 0.629], [-2.518, -0.89, 0.629], [-8.812, -5.341, 0.629], [-2.518, 2.67, 0.629], [-5.036, -3.561, 1.888], [-8.812, -2.67, 1.888], [-5.036, 0.0, 1.888], [-6.294, -2.67, 1.888], [-2.518, 0.0, 1.888], [-3.777, -2.67, 1.888], [0.0, 0.0, 1.888], [-3.777, 0.89, 1.888], [-10.071, -3.561, 1.888], [-1.259, 0.89, 1.888], [-7.553, -3.561, 1.888], [-11.33, -2.67, 1.888], [-3.777, -1.78, 3.147], [-7.553, -0.89, 3.147], [-3.777, 1.78, 3.147], [-5.036, -0.89, 3.147], [-1.259, 1.78, 3.147], [-2.518, -0.89, 3.147], [-8.812, -5.341, 3.147], [-2.518, 2.67, 3.147], [-8.812, -1.78, 3.147], [-10.071, -4.451, 3.147], [-6.294, -1.78, 3.147], [-7.553, -4.451, 3.147], [-5.036, 0.001, 4.405], [-6.295, 0.887, 4.405], [-1.262, 0.892, 4.407], [-2.519, 0.003, 4.404], [-3.778, 0.889, 4.405], [-5.036, -3.562, 4.407], [-10.076, -7.119, 4.405], [-10.072, -3.558, 4.406], [-6.292, -2.671, 4.406], [-8.811, -2.672, 4.405], [-7.551, -3.559, 4.406], [-11.333, -2.672, 4.406], [-5.036, -0.892, 5.663], [-7.553, -0.892, 5.665], [-3.778, -1.782, 5.662], [-2.522, 2.67, 5.663], [-3.78, 1.781, 5.664], [-2.521, -0.89, 5.661], [-6.295, -1.78, 5.666], [-11.332, -5.338, 5.667], [-8.814, -1.779, 5.665], [-8.814, -5.34, 5.664], [-10.072, -4.45, 5.664], [-7.555, -4.45, 5.666], [-6.298, 0.888, 6.92], [-6.298, -2.671, 6.924], [-1.26, 0.888, 6.921], [-5.039, -0.0, 6.922], [-3.778, 0.886, 6.919], [-2.518, -0.001, 6.921], [-5.04, -3.561, 6.923], [-8.814, -2.67, 6.924], [-12.59, -3.561, 6.922], [-11.332, -2.67, 6.923], [-7.557, -3.56, 6.926], [-10.074, -3.558, 6.923], [-6.299, -1.774, 8.183], [-2.521, -0.895, 8.182], [-5.038, -0.895, 8.184], [-3.78, -1.779, 8.181], [-7.56, -0.896, 8.183], [-1.259, 1.788, 8.178], [-7.556, -4.455, 8.185], [-2.521, 2.666, 8.182], [-10.071, -4.454, 8.182], [-8.818, -1.777, 8.184], [-8.814, -5.336, 8.183], [-3.78, 1.781, 8.181], [-8.812, -2.689, 9.411], [-5.042, -3.543, 9.41], [-2.522, 0.023, 9.407], [-1.262, 0.87, 9.404], [-6.303, 0.871, 9.412], [-6.299, -2.689, 9.413], [-7.556, -3.542, 9.415], [-10.071, -7.097, 9.408], [-11.328, -2.687, 9.412], [-10.07, -3.538, 9.408], [-5.044, 0.02, 9.412], [-3.783, 0.869, 9.412], [-8.813, -2.092, 10.326], [-7.561, -0.577, 10.325], [-3.782, -2.097, 10.329], [-1.264, 1.463, 10.321], [-10.068, -4.132, 10.323], [-2.524, -0.572, 10.323], [-6.296, -2.096, 10.33], [-7.557, -4.133, 10.333], [-2.522, 2.994, 10.327], [-8.808, -5.655, 10.328], [-5.046, -0.568, 10.331], [-3.776, 1.459, 10.329], [-9.021, -2.21, 13.196], [-2.728, -0.431, 13.196], [-10.911, -4.882, 13.197], [-4.615, -3.1, 13.197], [-0.35, -0.045, 14.078], [-6.643, -1.825, 14.077], [-4.755, 0.845, 14.078], [-8.532, -4.496, 14.077], [-4.254, -1.424, 14.997], [-2.367, 1.246, 14.996], [-6.144, -4.095, 14.996], [-10.549, -3.205, 14.996], [-1.824, -1.045, 15.952], [-10.006, -5.496, 15.952], [-6.23, -0.155, 15.952], [-8.118, -2.825, 15.951], [-5.7, -2.446, 16.993], [-7.588, -5.116, 16.993], [-11.994, -4.226, 16.993], [-3.811, 0.225, 16.993], [-7.693, -1.171, 17.965], [-9.581, -3.841, 17.965], [-1.398, 0.61, 17.965], [-3.287, -2.061, 17.965], [-7.143, -3.455, 18.934], [-9.031, -6.126, 18.934], [-3.366, 1.886, 18.934], [-5.254, -0.785, 18.934], [-4.729, -3.073, 19.934], [-9.135, -2.183, 19.934], [-11.023, -4.853, 19.934], [-2.841, -0.402, 19.934], [-6.722, -1.8, 20.933], [-8.611, -4.47, 20.933], [-0.428, -0.02, 20.933], [-4.834, 0.87, 20.932], [-6.172, -4.085, 21.902], [-10.578, -3.194, 21.902], [-2.395, 1.256, 21.902], [-4.284, -1.414, 21.902], [-6.276, -0.14, 22.875], [-8.164, -2.81, 22.875], [-10.053, -5.48, 22.875], [-1.87, -1.03, 22.875]]}}, {"contact_face": "(101)", "contact_strains_percent": [3.0, -3.5], "area_angstrom2": 53.8, "formula": "C192H24Mo20Si40", "electron_barrier_eV": 4.86, "hole_barrier_eV": 0.43, "interface_energy_J_per_m2": 1.46, "k_mesh": [6, 2, 1], "largest_force_eV_per_angstrom": 0.25, "relaxation_settled": true, "thickest_mixed_layer_angstrom": 0.0, "contact_atoms": 60, "contact_atoms_over_3.6_angstrom_from_the_semiconductors": 60, "structure_from_the_learned_potential": {"lattice_angstrom": [[2.518, 3.561, 0.0], [-10.071, 7.121, 0.0], [3.131, -0.732, 39.764]], "species": ["Si", "Si", "Si", "Si", "Si", "Si", "Si", "Si", "Mo", "Mo", "Mo", "Mo", "Si", "Si", "Si", "Si", "H", "H", "H", "H", "H", "H", "H", "H", "H", "H", "H", "H", "C", "C", "C", "C", "C", "C", "C", "C", "C", "C", "C", "C", "C", "C", "C", "C", "C", "C", "C", "C", "C", "C", "C", "C", "C", "C", "C", "C", "C", "C", "C", "C", "C", "C", "C", "C", "C", "C", "C", "C", "C", "C", "C", "C", "C", "C", "C", "C", "C", "C", "C", "C", "C", "C", "C", "C", "C", "C", "C", "C", "C", "C", "C", "C", "C", "C", "C", "C", "C", "C", "C", "C", "C", "C", "C", "C", "C", "C", "C", "C", "C", "C", "C", "C", "C", "C", "C", "C", "C", "C", "C", "C", "C", "C", "C", "C", "C", "C", "C", "C", "C", "C", "C", "C", "C", "C", "C", "C", "C", "C", "C", "C", "C", "C", "C", "C", "C", "C", "C", "C", "C", "C", "C", "C", "C", "C", "C", "C", "C", "C", "C", "C", "C", "C", "C", "C", "C", "C", "C", "C", "C", "C", "C", "C", "C", "C", "C", "C", "C", "C", "C", "C", "C", "C", "C", "C", "C", "C", "C", "C", "C", "C", "C", "C", "C", "C", "C", "C", "C", "C", "C", "C", "C", "C", "C", "C", "C", "C", "C", "C", "C", "C", "C", "C", "C", "C", "C", "C", "C", "C", "C", "C", "H", "H", "H", "H", "H", "H", "H", "H", "H", "H", "H", "H", "Si", "Si", "Si", "Si", "Mo", "Mo", "Mo", "Mo", "Si", "Si", "Si", "Si", "Si", "Si", "Si", "Si", "Mo", "Mo", "Mo", "Mo", "Si", "Si", "Si", "Si", "Si", "Si", "Si", "Si", "Mo", "Mo", "Mo", "Mo", "Si", "Si", "Si", "Si", "Si", "Si", "Si", "Si", "Mo", "Mo", "Mo", "Mo"], "cartesian_positions_angstrom": [[0.885, 3.29, -15.917], [-2.263, 4.18, -15.916], [-5.409, 5.07, -15.915], [-6.04, 9.522, -15.917], [-1.087, 2.01, -14.936], [-4.866, 7.353, -14.937], [-1.717, 6.462, -14.934], [-8.013, 8.244, -14.935], [-0.552, 4.33, -14.036], [-6.848, 6.113, -14.036], [-7.476, 10.564, -14.033], [-3.7, 5.222, -14.031], [0.601, 2.223, -13.118], [-3.177, 7.566, -13.124], [-2.543, 3.11, -13.115], [-6.323, 8.455, -13.114], [-8.808, 8.321, -10.327], [-1.266, 4.774, -10.336], [-7.552, 6.804, -10.328], [-5.029, 6.802, -10.334], [-0.013, 3.248, -10.319], [-1.25, 1.208, -10.338], [-3.784, 4.769, -10.327], [-7.546, 10.362, -10.325], [-6.286, 8.32, -10.324], [-6.299, 4.772, -10.323], [-2.522, 3.247, -10.324], [-2.524, 6.807, -10.328], [-7.556, 6.213, -9.41], [1.254, 1.795, -9.409], [-1.262, 1.797, -9.417], [-0.005, 2.649, -9.404], [-6.293, 8.916, -9.405], [-1.264, 5.357, -9.411], [-7.553, 9.77, -9.406], [-5.038, 6.214, -9.412], [-3.782, 5.36, -9.408], [-6.296, 5.364, -9.405], [-2.522, 2.65, -9.405], [-2.523, 6.21, -9.411], [-7.555, 7.125, -8.183], [-0.005, 0.004, -8.178], [-0.005, 3.565, -8.179], [-6.293, 8.003, -8.179], [-8.815, 8.007, -8.18], [1.254, 4.449, -8.186], [-2.52, 3.565, -8.18], [-5.034, 7.124, -8.182], [-3.777, 8.008, -8.181], [-3.78, 4.446, -8.179], [-1.263, 4.45, -8.179], [-5.038, 3.56, -8.184], [-7.551, 9.792, -6.918], [-7.554, 6.235, -6.922], [-6.294, 8.898, -6.922], [-1.256, 1.778, -6.925], [0.002, 2.672, -6.919], [1.261, 1.779, -6.921], [-2.514, 2.672, -6.922], [-6.293, 5.342, -6.924], [-5.033, 6.234, -6.925], [-3.777, 5.339, -6.92], [-2.517, 6.232, -6.922], [-1.256, 5.34, -6.92], [-7.554, 7.123, -5.661], [-0.0, -0.002, -5.662], [-1.259, 0.892, -5.663], [-2.517, 3.562, -5.665], [-6.293, 8.011, -5.664], [-3.775, 8.015, -5.666], [-0.001, 3.561, -5.66], [-8.814, 8.012, -5.663], [-3.777, 4.452, -5.659], [-5.033, 7.122, -5.666], [-5.036, 3.561, -5.664], [-1.259, 4.454, -5.661], [-1.259, 1.782, -4.404], [-7.554, 9.79, -4.405], [-6.293, 5.341, -4.406], [-2.519, 2.671, -4.407], [-7.55, 6.232, -4.405], [-3.777, 5.342, -4.403], [1.257, 1.781, -4.405], [-0.001, 2.671, -4.404], [-6.291, 8.903, -4.406], [-2.519, 6.232, -4.406], [-5.035, 6.232, -4.407], [-1.26, 5.342, -4.403], [-7.553, 7.121, -3.147], [-6.294, 8.011, -3.147], [-2.518, 7.121, -3.147], [-3.777, 4.451, -3.147], [-5.036, 7.121, -3.147], [-3.777, 8.011, -3.147], [-2.518, 3.561, -3.147], [-1.259, 4.451, -3.147], [-7.553, 10.682, -3.147], [-8.812, 8.011, -3.147], [0.0, 3.561, -3.147], [-1.259, 0.89, -3.147], [-6.294, 8.902, -1.888], [-7.553, 6.231, -1.888], [-3.777, 5.341, -1.888], [-2.518, 6.231, -1.888], [-6.294, 5.341, -1.888], [-5.036, 6.231, -1.888], [-1.259, 5.341, -1.888], [-2.518, 2.67, -1.888], [-8.812, 8.902, -1.888], [-7.553, 9.792, -1.888], [-1.259, 1.78, -1.888], [0.0, 2.67, -1.888], [-7.553, 7.121, -0.629], [-6.294, 8.011, -0.629], [-2.518, 7.121, -0.629], [-3.777, 4.451, -0.629], [-5.036, 7.121, -0.629], [-3.777, 8.011, -0.629], [-2.518, 3.561, -0.629], [-1.259, 4.451, -0.629], [-7.553, 10.682, -0.629], [-8.812, 8.011, -0.629], [0.0, 3.561, -0.629], [1.259, 4.451, -0.629], [-6.294, 8.902, 0.629], [-7.553, 6.231, 0.629], [-3.777, 5.341, 0.629], [-2.518, 6.231, 0.629], [-6.294, 5.341, 0.629], [-5.036, 6.231, 0.629], [-1.259, 5.341, 0.629], [-2.518, 2.67, 0.629], [-8.812, 8.902, 0.629], [-7.553, 9.792, 0.629], [-1.259, 1.78, 0.629], [0.0, 2.67, 0.629], [-7.553, 7.121, 1.888], [-6.294, 8.011, 1.888], [-2.518, 7.121, 1.888], [-3.777, 4.451, 1.888], [-5.036, 7.121, 1.888], [-3.777, 8.011, 1.888], [-2.518, 3.561, 1.888], [-1.259, 4.451, 1.888], [-7.553, 10.682, 1.888], [-8.812, 8.011, 1.888], [0.0, 3.561, 1.888], [1.259, 4.451, 1.888], [-6.294, 8.902, 3.147], [-7.553, 6.231, 3.147], [-3.777, 5.341, 3.147], [-2.518, 6.231, 3.147], [-6.294, 5.341, 3.147], [-5.036, 6.231, 3.147], [-1.259, 5.341, 3.147], [-2.518, 2.67, 3.147], [-8.812, 8.902, 3.147], [-7.553, 9.792, 3.147], [-1.259, 1.78, 3.147], [0.0, 2.67, 3.147], [-2.515, 3.56, 4.407], [1.255, 4.451, 4.405], [-8.816, 8.012, 4.406], [-3.778, 8.01, 4.404], [-3.777, 4.448, 4.407], [-1.259, 4.453, 4.409], [-7.559, 7.121, 4.406], [-0.004, 0.001, 4.407], [-6.299, 8.008, 4.404], [-0.002, 3.56, 4.406], [-5.037, 3.561, 4.406], [-5.037, 7.122, 4.406], [-2.522, 2.671, 5.665], [-3.78, 5.34, 5.665], [-1.264, 1.78, 5.661], [-1.266, 5.344, 5.666], [-7.56, 6.229, 5.662], [-8.816, 8.903, 5.663], [-0.006, 2.67, 5.664], [-7.555, 9.791, 5.665], [-2.524, 6.233, 5.662], [-6.299, 8.897, 5.661], [-5.038, 6.231, 5.664], [-6.298, 5.341, 5.661], [-1.262, 4.452, 6.923], [-3.78, 4.448, 6.921], [-0.005, 0.0, 6.923], [-6.304, 8.011, 6.92], [-2.521, 3.558, 6.923], [1.253, 4.454, 6.922], [-2.522, 7.119, 6.92], [-8.818, 8.015, 6.921], [-0.003, 3.557, 6.924], [-6.3, 4.451, 6.921], [-7.563, 7.118, 6.92], [-5.043, 7.119, 6.925], [-2.518, 2.669, 8.184], [-0.002, 2.666, 8.184], [-2.522, 6.226, 8.178], [-7.551, 9.786, 8.182], [-1.261, 5.346, 8.184], [-1.26, 1.784, 8.183], [-8.812, 8.909, 8.176], [-6.293, 8.903, 8.181], [-3.781, 5.342, 8.18], [-6.298, 5.346, 8.18], [-7.556, 6.228, 8.178], [-5.038, 6.227, 8.184], [-1.257, 4.436, 9.415], [-2.516, 3.582, 9.411], [-8.808, 7.997, 9.404], [1.26, 4.431, 9.41], [-0.001, 3.582, 9.409], [-5.037, 3.58, 9.406], [0.006, 0.023, 9.407], [-3.778, 4.43, 9.411], [-6.295, 7.988, 9.407], [-7.555, 7.137, 9.409], [-3.778, 7.994, 9.407], [-5.035, 7.137, 9.412], [-2.519, 2.989, 10.332], [-1.253, 5.027, 10.334], [-8.808, 8.588, 10.323], [-0.001, 2.992, 10.331], [-2.514, 6.543, 10.322], [-1.251, 1.463, 10.328], [-7.555, 6.553, 10.332], [-6.293, 8.583, 10.327], [-7.543, 10.111, 10.326], [-3.78, 5.021, 10.332], [-6.293, 5.032, 10.323], [-5.035, 6.553, 10.335], [-6.29, 8.447, 13.095], [-2.516, 3.109, 13.096], [-5.661, 3.997, 13.104], [0.636, 2.213, 13.101], [-1.355, 0.994, 14.007], [-5.132, 6.336, 14.011], [-8.277, 7.225, 14.014], [-1.985, 5.446, 14.014], [-0.819, 3.32, 14.913], [-7.114, 5.1, 14.916], [-3.966, 4.211, 14.916], [-7.741, 9.551, 14.916], [0.353, 1.153, 15.894], [-2.793, 2.042, 15.895], [-6.569, 7.382, 15.896], [-3.423, 6.493, 15.896], [-2.257, 4.34, 16.929], [-5.404, 5.231, 16.929], [-8.552, 6.121, 16.93], [0.89, 3.451, 16.928], [-4.242, 3.08, 17.899], [-4.872, 7.531, 17.9], [-8.019, 8.421, 17.899], [-1.095, 2.19, 17.899], [-3.698, 5.35, 18.877], [-6.845, 6.24, 18.878], [-9.992, 7.13, 18.877], [-0.551, 4.46, 18.877], [-2.534, 3.188, 19.871], [-5.682, 4.078, 19.871], [-6.311, 8.529, 19.871], [0.613, 2.298, 19.871], [-2.003, 5.483, 20.868], [-5.15, 6.373, 20.867], [-8.297, 7.263, 20.868], [-1.373, 1.032, 20.868], [-3.975, 4.192, 21.846], [-7.123, 5.082, 21.845], [-7.752, 9.532, 21.846], [-0.828, 3.301, 21.846], [-2.811, 2.036, 22.813], [-3.441, 6.488, 22.812], [-6.588, 7.377, 22.812], [0.336, 1.146, 22.812]]}, "structure_relaxed_in_r2scan": {"lattice_angstrom": [[2.518, 3.561, 0.0], [-10.071, 7.121, 0.0], [3.146, -0.7, 39.813]], "species": ["Si", "Si", "Si", "Si", "Si", "Si", "Si", "Si", "Mo", "Mo", "Mo", "Mo", "Si", "Si", "Si", "Si", "H", "H", "H", "H", "H", "H", "H", "H", "H", "H", "H", "H", "C", "C", "C", "C", "C", "C", "C", "C", "C", "C", "C", "C", "C", "C", "C", "C", "C", "C", "C", "C", "C", "C", "C", "C", "C", "C", "C", "C", "C", "C", "C", "C", "C", "C", "C", "C", "C", "C", "C", "C", "C", "C", "C", "C", "C", "C", "C", "C", "C", "C", "C", "C", "C", "C", "C", "C", "C", "C", "C", "C", "C", "C", "C", "C", "C", "C", "C", "C", "C", "C", "C", "C", "C", "C", "C", "C", "C", "C", "C", "C", "C", "C", "C", "C", "C", "C", "C", "C", "C", "C", "C", "C", "C", "C", "C", "C", "C", "C", "C", "C", "C", "C", "C", "C", "C", "C", "C", "C", "C", "C", "C", "C", "C", "C", "C", "C", "C", "C", "C", "C", "C", "C", "C", "C", "C", "C", "C", "C", "C", "C", "C", "C", "C", "C", "C", "C", "C", "C", "C", "C", "C", "C", "C", "C", "C", "C", "C", "C", "C", "C", "C", "C", "C", "C", "C", "C", "C", "C", "C", "C", "C", "C", "C", "C", "C", "C", "C", "C", "C", "C", "C", "C", "C", "C", "C", "C", "C", "C", "C", "C", "C", "C", "C", "C", "C", "C", "C", "C", "C", "C", "C", "C", "H", "H", "H", "H", "H", "H", "H", "H", "H", "H", "H", "H", "Si", "Si", "Si", "Si", "Mo", "Mo", "Mo", "Mo", "Si", "Si", "Si", "Si", "Si", "Si", "Si", "Si", "Mo", "Mo", "Mo", "Mo", "Si", "Si", "Si", "Si", "Si", "Si", "Si", "Si", "Mo", "Mo", "Mo", "Mo", "Si", "Si", "Si", "Si", "Si", "Si", "Si", "Si", "Mo", "Mo", "Mo", "Mo"], "cartesian_positions_angstrom": [[0.884, 3.29, -15.932], [-2.264, 4.18, -15.931], [-5.41, 5.07, -15.93], [-6.04, 9.521, -15.931], [-1.095, 2.014, -14.975], [-4.872, 7.356, -14.973], [-1.725, 6.466, -14.973], [-8.019, 8.245, -14.974], [-0.55, 4.344, -14.056], [-6.845, 6.125, -14.055], [-7.475, 10.575, -14.055], [-3.698, 5.235, -14.054], [0.603, 2.231, -13.17], [-3.174, 7.573, -13.167], [-2.543, 3.122, -13.169], [-6.321, 8.463, -13.167], [-8.814, 8.321, -10.325], [-1.261, 4.769, -10.33], [-7.553, 6.806, -10.326], [-5.027, 6.794, -10.332], [-0.005, 3.249, -10.321], [-1.248, 1.204, -10.329], [-3.774, 4.764, -10.321], [-7.553, 10.362, -10.327], [-6.294, 8.325, -10.318], [-6.298, 4.771, -10.319], [-2.52, 3.247, -10.318], [-2.52, 6.807, -10.321], [-7.559, 6.215, -9.409], [1.254, 1.797, -9.41], [-1.256, 1.797, -9.412], [-0.001, 2.652, -9.408], [-6.299, 8.923, -9.403], [-1.26, 5.355, -9.409], [-7.559, 9.773, -9.408], [-5.034, 6.212, -9.408], [-3.776, 5.358, -9.405], [-6.298, 5.366, -9.404], [-2.517, 2.647, -9.404], [-2.518, 6.207, -9.409], [-7.556, 7.126, -8.178], [-0.005, 0.005, -8.178], [-0.001, 3.564, -8.18], [-6.297, 8.006, -8.178], [-8.815, 8.008, -8.179], [1.255, 4.448, -8.181], [-2.518, 3.564, -8.178], [-5.038, 7.126, -8.179], [-3.778, 8.006, -8.18], [-3.778, 4.443, -8.177], [-1.26, 4.445, -8.178], [-5.037, 3.561, -8.182], [-7.554, 9.79, -6.921], [-7.554, 6.231, -6.918], [-6.296, 8.901, -6.918], [-1.258, 1.781, -6.922], [-0.0, 2.672, -6.918], [1.258, 1.782, -6.918], [-2.517, 2.668, -6.921], [-6.292, 5.342, -6.92], [-5.032, 6.231, -6.922], [-3.776, 5.338, -6.918], [-2.516, 6.227, -6.918], [-1.256, 5.339, -6.92], [-7.556, 7.123, -5.659], [-0.001, -0.002, -5.663], [-1.259, 0.888, -5.663], [-2.52, 3.56, -5.665], [-6.296, 8.009, -5.663], [-3.776, 8.011, -5.662], [-0.001, 3.561, -5.66], [-8.816, 8.01, -5.662], [-3.778, 4.449, -5.659], [-5.036, 7.122, -5.663], [-5.037, 3.559, -5.661], [-1.26, 4.448, -5.662], [-1.259, 1.782, -4.405], [-7.554, 9.789, -4.405], [-6.295, 5.342, -4.406], [-2.518, 2.669, -4.405], [-7.554, 6.228, -4.404], [-3.778, 5.342, -4.404], [1.258, 1.782, -4.404], [-0.0, 2.669, -4.405], [-6.294, 8.902, -4.406], [-2.52, 6.228, -4.403], [-5.036, 6.229, -4.405], [-1.26, 5.342, -4.406], [-7.553, 7.121, -3.147], [-6.294, 8.011, -3.147], [-2.518, 7.121, -3.147], [-3.777, 4.451, -3.147], [-5.036, 7.121, -3.147], [-3.777, 8.011, -3.147], [-2.518, 3.561, -3.147], [-1.259, 4.451, -3.147], [-7.553, 10.682, -3.147], [-8.812, 8.011, -3.147], [0.0, 3.561, -3.147], [-1.259, 0.89, -3.147], [-6.294, 8.902, -1.888], [-7.553, 6.231, -1.888], [-3.777, 5.341, -1.888], [-2.518, 6.231, -1.888], [-6.294, 5.341, -1.888], [-5.036, 6.231, -1.888], [-1.259, 5.341, -1.888], [-2.518, 2.67, -1.888], [-8.812, 8.902, -1.888], [-7.553, 9.792, -1.888], [-1.259, 1.78, -1.888], [0.0, 2.67, -1.888], [-7.553, 7.121, -0.629], [-6.294, 8.011, -0.629], [-2.518, 7.121, -0.629], [-3.777, 4.451, -0.629], [-5.036, 7.121, -0.629], [-3.777, 8.011, -0.629], [-2.518, 3.561, -0.629], [-1.259, 4.451, -0.629], [-7.553, 10.682, -0.629], [-8.812, 8.011, -0.629], [0.0, 3.561, -0.629], [1.259, 4.451, -0.629], [-6.294, 8.902, 0.629], [-7.553, 6.231, 0.629], [-3.777, 5.341, 0.629], [-2.518, 6.231, 0.629], [-6.294, 5.341, 0.629], [-5.036, 6.231, 0.629], [-1.259, 5.341, 0.629], [-2.518, 2.67, 0.629], [-8.812, 8.902, 0.629], [-7.553, 9.792, 0.629], [-1.259, 1.78, 0.629], [0.0, 2.67, 0.629], [-7.553, 7.121, 1.888], [-6.294, 8.011, 1.888], [-2.518, 7.121, 1.888], [-3.777, 4.451, 1.888], [-5.036, 7.121, 1.888], [-3.777, 8.011, 1.888], [-2.518, 3.561, 1.888], [-1.259, 4.451, 1.888], [-7.553, 10.682, 1.888], [-8.812, 8.011, 1.888], [0.0, 3.561, 1.888], [1.259, 4.451, 1.888], [-6.294, 8.902, 3.147], [-7.553, 6.231, 3.147], [-3.777, 5.341, 3.147], [-2.518, 6.231, 3.147], [-6.294, 5.341, 3.147], [-5.036, 6.231, 3.147], [-1.259, 5.341, 3.147], [-2.518, 2.67, 3.147], [-8.812, 8.902, 3.147], [-7.553, 9.792, 3.147], [-1.259, 1.78, 3.147], [0.0, 2.67, 3.147], [-2.518, 3.561, 4.406], [1.26, 4.45, 4.406], [-8.813, 8.01, 4.405], [-3.777, 8.012, 4.406], [-3.778, 4.45, 4.406], [-1.261, 4.451, 4.406], [-7.555, 7.121, 4.405], [-0.001, -0.0, 4.405], [-6.296, 8.009, 4.405], [-0.001, 3.563, 4.405], [-5.037, 3.56, 4.408], [-5.035, 7.122, 4.406], [-2.521, 2.671, 5.665], [-3.777, 5.34, 5.666], [-1.262, 1.779, 5.665], [-1.262, 5.341, 5.665], [-7.556, 6.229, 5.664], [-8.813, 8.901, 5.663], [-0.002, 2.67, 5.664], [-7.553, 9.792, 5.665], [-2.52, 6.232, 5.666], [-6.296, 8.9, 5.664], [-5.037, 6.23, 5.665], [-6.296, 5.34, 5.667], [-1.262, 4.454, 6.926], [-3.776, 4.451, 6.926], [-0.001, 0.001, 6.925], [-6.297, 8.012, 6.924], [-2.518, 3.561, 6.923], [1.255, 4.451, 6.927], [-2.519, 7.123, 6.924], [-8.812, 8.013, 6.925], [-0.005, 3.56, 6.924], [-6.298, 4.451, 6.927], [-7.554, 7.118, 6.925], [-5.038, 7.12, 6.926], [-2.518, 2.67, 8.187], [0.002, 2.671, 8.188], [-2.522, 6.229, 8.187], [-7.554, 9.787, 8.186], [-1.26, 5.347, 8.189], [-1.257, 1.786, 8.187], [-8.814, 8.906, 8.185], [-6.294, 8.904, 8.188], [-3.78, 5.344, 8.188], [-6.294, 5.346, 8.187], [-7.553, 6.226, 8.187], [-5.036, 6.229, 8.188], [-1.261, 4.437, 9.421], [-2.519, 3.582, 9.417], [-8.805, 7.99, 9.413], [1.256, 4.43, 9.414], [-0.005, 3.582, 9.418], [-5.036, 3.582, 9.417], [0.003, 0.023, 9.414], [-3.778, 4.435, 9.421], [-6.291, 7.99, 9.417], [-7.548, 7.136, 9.418], [-3.778, 7.993, 9.414], [-5.034, 7.135, 9.422], [-2.518, 2.984, 10.332], [-1.258, 5.031, 10.337], [-8.802, 8.579, 10.332], [-0.005, 2.986, 10.334], [-2.516, 6.546, 10.332], [-1.259, 1.456, 10.335], [-7.548, 6.549, 10.339], [-6.291, 8.589, 10.332], [-7.544, 10.116, 10.333], [-3.778, 5.024, 10.341], [-6.293, 5.024, 10.332], [-5.036, 6.548, 10.343], [-6.291, 8.434, 13.156], [-2.515, 3.093, 13.157], [-5.661, 3.983, 13.158], [0.633, 2.202, 13.157], [-1.361, 0.981, 14.043], [-5.138, 6.322, 14.043], [-8.285, 7.212, 14.043], [-1.991, 5.431, 14.043], [-0.816, 3.311, 14.962], [-7.111, 5.091, 14.962], [-3.963, 4.201, 14.963], [-7.74, 9.541, 14.962], [0.352, 1.144, 15.918], [-2.795, 2.035, 15.918], [-6.572, 7.376, 15.918], [-3.425, 6.486, 15.918], [-2.26, 4.332, 16.959], [-5.407, 5.222, 16.959], [-8.554, 6.113, 16.959], [0.887, 3.442, 16.959], [-4.241, 3.075, 17.93], [-4.87, 7.526, 17.93], [-8.018, 8.416, 17.93], [-1.094, 2.185, 17.93], [-3.695, 5.351, 18.902], [-6.842, 6.242, 18.902], [-9.989, 7.132, 18.902], [-0.548, 4.461, 18.902], [-2.53, 3.202, 19.899], [-5.677, 4.092, 19.899], [-6.307, 8.543, 19.9], [0.617, 2.312, 19.899], [-1.995, 5.503, 20.898], [-5.142, 6.393, 20.898], [-8.289, 7.284, 20.898], [-1.366, 1.053, 20.898], [-3.966, 4.22, 21.869], [-7.113, 5.11, 21.869], [-7.743, 9.561, 21.869], [-0.819, 3.33, 21.869], [-2.8, 2.073, 22.841], [-3.429, 6.523, 22.84], [-6.576, 7.413, 22.84], [0.347, 1.183, 22.84]]}}, {"contact_face": "(101)", "contact_strains_percent": [3.2, -3.7], "area_angstrom2": 53.8, "formula": "C168H24Mo20Si40", "electron_barrier_eV": 4.95, "hole_barrier_eV": 0.34, "interface_energy_J_per_m2": 1.29, "rough_electron_barriers_at_the_semiconductors_upper_and_lower_faces_from_the_field_in_its_middle_eV": [5.12, 4.79], "k_mesh": [4, 4, 1], "largest_force_eV_per_angstrom": 0.18, "relaxation_settled": true, "thickest_mixed_layer_angstrom": 0.0, "contact_atoms": 60, "contact_atoms_over_3.6_angstrom_from_the_semiconductors": 60, "structure_from_the_learned_potential": {"lattice_angstrom": [[5.035, 3.561, 0.0], [-5.035, 7.121, 0.0], [1.918, -1.569, 37.511]], "species": ["Si", "Si", "Si", "Si", "Si", "Si", "Si", "Si", "Mo", "Mo", "Mo", "Mo", "Si", "Si", "Si", "Si", "H", "H", "H", "H", "H", "H", "H", "H", "H", "H", "H", "H", "C", "C", "C", "C", "C", "C", "C", "C", "C", "C", "C", "C", "C", "C", "C", "C", "C", "C", "C", "C", "C", "C", "C", "C", "C", "C", "C", "C", "C", "C", "C", "C", "C", "C", "C", "C", "C", "C", "C", "C", "C", "C", "C", "C", "C", "C", "C", "C", "C", "C", "C", "C", "C", "C", "C", "C", "C", "C", "C", "C", "C", "C", "C", "C", "C", "C", "C", "C", "C", "C", "C", "C", "C", "C", "C", "C", "C", "C", "C", "C", "C", "C", "C", "C", "C", "C", "C", "C", "C", "C", "C", "C", "C", "C", "C", "C", "C", "C", "C", "C", "C", "C", "C", "C", "C", "C", "C", "C", "C", "C", "C", "C", "C", "C", "C", "C", "C", "C", "C", "C", "C", "C", "C", "C", "C", "C", "C", "C", "C", "C", "C", "C", "C", "C", "C", "C", "C", "C", "C", "C", "C", "C", "C", "C", "C", "C", "C", "C", "C", "C", "C", "C", "C", "C", "C", "C", "C", "C", "C", "C", "C", "C", "C", "C", "C", "C", "C", "C", "H", "H", "H", "H", "H", "H", "H", "H", "H", "H", "H", "H", "Si", "Si", "Si", "Si", "Mo", "Mo", "Mo", "Mo", "Si", "Si", "Si", "Si", "Si", "Si", "Si", "Si", "Mo", "Mo", "Mo", "Mo", "Si", "Si", "Si", "Si", "Si", "Si", "Si", "Si", "Mo", "Mo", "Mo", "Mo", "Si", "Si", "Si", "Si", "Si", "Si", "Si", "Si", "Mo", "Mo", "Mo", "Mo"], "cartesian_positions_angstrom": [[-1.842, 8.89, -16.012], [-4.36, 7.111, -16.011], [1.934, 6.22, -16.01], [-0.583, 4.44, -16.01], [-2.936, 5.097, -15.014], [0.842, 2.425, -15.013], [-0.419, 6.875, -15.013], [3.358, 4.204, -15.013], [-2.74, 7.489, -14.128], [-0.222, 9.268, -14.13], [-1.48, 3.037, -14.13], [1.037, 4.817, -14.125], [-0.018, 0.974, -13.178], [1.24, 7.204, -13.179], [-1.279, 5.424, -13.172], [2.498, 2.758, -13.169], [0.007, 3.244, -10.328], [1.252, 4.764, -10.331], [1.269, 1.192, -10.324], [0.002, 10.386, -10.312], [3.776, 4.766, -10.321], [2.523, 3.248, -10.326], [-1.259, 8.311, -10.321], [-2.523, 6.81, -10.323], [-1.264, 4.758, -10.322], [1.258, 8.321, -10.327], [2.51, 6.817, -10.32], [-0.01, 6.811, -10.325], [0.001, 2.651, -9.409], [-1.261, 1.804, -9.406], [1.26, 1.796, -9.413], [-0.004, 9.777, -9.406], [-2.519, 6.212, -9.409], [2.518, 2.65, -9.41], [2.515, 6.215, -9.408], [1.26, 5.357, -9.412], [0.001, 6.212, -9.41], [-1.259, 5.358, -9.408], [-1.259, 8.913, -9.41], [-3.78, 5.36, -9.413], [-3.775, 8.006, -8.185], [0.003, 3.563, -8.182], [-2.522, 3.566, -8.182], [-1.259, 8.002, -8.183], [3.775, 4.449, -8.182], [1.262, 4.443, -8.186], [0.001, 7.124, -8.182], [-1.258, 4.441, -8.183], [-5.037, 7.129, -8.18], [2.521, 3.562, -8.182], [-2.518, 7.123, -8.182], [1.257, 8.009, -8.185], [-1.258, 8.897, -6.927], [1.258, 5.336, -6.928], [2.52, 2.671, -6.922], [-1.258, 5.335, -6.923], [3.775, 5.342, -6.924], [2.515, 6.234, -6.924], [0.001, 2.671, -6.924], [1.261, 1.778, -6.926], [-0.002, 9.795, -6.922], [1.257, 8.902, -6.927], [-2.516, 6.232, -6.922], [0.0, 6.229, -6.926], [0.001, 3.556, -5.663], [1.259, 4.452, -5.666], [-1.258, 4.449, -5.663], [2.517, 3.559, -5.666], [0.001, 7.117, -5.666], [3.774, 4.452, -5.668], [2.516, 7.121, -5.665], [1.257, 8.014, -5.668], [-3.778, 8.01, -5.666], [-2.517, 7.12, -5.664], [-0.004, -0.0, -5.664], [-1.257, 8.011, -5.667], [1.259, 5.342, -4.406], [0.0, 2.668, -4.403], [-1.262, 5.34, -4.406], [-1.26, 1.78, -4.409], [0.001, 9.792, -4.407], [1.261, 1.78, -4.407], [-0.002, 6.229, -4.407], [2.52, 2.67, -4.409], [2.518, 6.232, -4.407], [-2.518, 6.232, -4.406], [-3.776, 5.341, -4.407], [-1.257, 8.9, -4.407], [-2.518, 7.121, -3.147], [1.259, 8.011, -3.147], [2.518, 3.561, -3.147], [-3.777, 8.011, -3.147], [0.0, 3.561, -3.147], [3.777, 4.451, -3.147], [0.0, 7.121, -3.147], [-1.259, 4.451, -3.147], [0.0, 0.0, -3.147], [-1.259, 8.011, -3.147], [-2.518, 3.561, -3.147], [1.259, 4.451, -3.147], [-1.259, 8.902, -1.888], [-2.518, 6.231, -1.888], [3.777, 5.341, -1.888], [2.518, 2.67, -1.888], [1.259, 5.341, -1.888], [0.0, 2.67, -1.888], [-3.777, 5.341, -1.888], [0.0, 6.231, -1.888], [1.259, 1.78, -1.888], [0.0, 9.792, -1.888], [-1.259, 5.341, -1.888], [2.518, 6.231, -1.888], [0.0, 0.0, -0.629], [-1.259, 8.011, -0.629], [0.0, 3.561, -0.629], [3.777, 4.451, -0.629], [-2.518, 3.561, -0.629], [1.259, 4.451, -0.629], [-2.518, 7.121, -0.629], [1.259, 8.011, -0.629], [2.518, 3.561, -0.629], [1.259, 0.89, -0.629], [0.0, 7.121, -0.629], [-1.259, 4.451, -0.629], [1.259, 1.78, 0.629], [0.0, 9.792, 0.629], [1.259, 5.341, 0.629], [0.0, 2.67, 0.629], [-1.259, 5.341, 0.629], [2.518, 6.231, 0.629], [-1.259, 8.902, 0.629], [-2.518, 6.231, 0.629], [-1.259, 1.78, 0.629], [2.518, 2.67, 0.629], [-3.777, 5.341, 0.629], [0.0, 6.231, 0.629], [2.518, 3.561, 1.888], [1.259, 0.89, 1.888], [-2.518, 3.561, 1.888], [1.259, 4.451, 1.888], [0.0, 7.121, 1.888], [-1.259, 4.451, 1.888], [0.0, 0.0, 1.888], [-1.259, 8.011, 1.888], [0.0, 3.561, 1.888], [3.777, 4.451, 1.888], [-2.518, 7.121, 1.888], [1.259, 8.011, 1.888], [-1.259, 1.78, 3.147], [2.518, 2.67, 3.147], [-1.259, 5.341, 3.147], [2.518, 6.231, 3.147], [-3.777, 5.341, 3.147], [0.0, 6.231, 3.147], [1.259, 1.78, 3.147], [0.0, 9.792, 3.147], [1.259, 5.341, 3.147], [0.0, 2.67, 3.147], [-1.259, 8.902, 3.147], [-2.518, 6.231, 3.147], [-0.002, 7.121, 4.405], [0.001, 3.563, 4.406], [-0.002, 0.002, 4.406], [-1.258, 4.451, 4.405], [3.775, 4.451, 4.406], [2.516, 3.562, 4.407], [1.258, 8.008, 4.406], [-2.52, 7.123, 4.406], [-2.516, 3.561, 4.405], [-1.26, 8.009, 4.405], [1.26, 4.453, 4.405], [-3.778, 8.012, 4.405], [2.516, 6.227, 5.661], [-0.001, 2.665, 5.66], [-0.002, 6.23, 5.664], [-1.261, 1.785, 5.661], [-1.259, 5.345, 5.663], [-0.002, 9.786, 5.659], [-1.26, 8.906, 5.659], [-2.52, 6.224, 5.661], [1.256, 5.346, 5.662], [-3.779, 5.343, 5.661], [2.516, 2.664, 5.663], [1.256, 1.782, 5.662], [-1.261, 4.434, 6.894], [-2.523, 3.58, 6.89], [-0.002, 3.578, 6.89], [3.777, 4.431, 6.887], [-1.263, 7.992, 6.883], [-2.521, 7.14, 6.887], [1.258, 4.434, 6.89], [-0.001, 0.014, 6.888], [1.255, 7.997, 6.894], [-0.002, 7.142, 6.892], [-3.78, 7.992, 6.89], [2.517, 3.58, 6.891], [3.777, 5.016, 7.81], [2.514, 6.549, 7.809], [-0.002, 2.984, 7.809], [-1.254, 5.023, 7.815], [0.0, 10.101, 7.804], [1.261, 5.027, 7.809], [-0.005, 6.551, 7.81], [1.258, 1.457, 7.812], [-1.262, 8.577, 7.807], [-2.52, 6.545, 7.805], [1.258, 8.583, 7.817], [2.515, 3.0, 7.818], [-0.652, 8.348, 10.679], [-3.159, 6.575, 10.678], [3.128, 5.681, 10.68], [0.613, 3.899, 10.684], [4.588, 3.618, 11.634], [2.07, 1.838, 11.636], [-1.707, 4.509, 11.634], [0.811, 6.289, 11.635], [1.006, 8.683, 12.519], [-0.253, 2.449, 12.522], [2.268, 4.23, 12.523], [-1.51, 6.9, 12.524], [-1.344, 9.336, 13.517], [2.431, 6.666, 13.517], [-3.863, 7.556, 13.518], [-0.086, 4.885, 13.517], [-2.412, 5.504, 14.54], [1.364, 2.834, 14.54], [0.106, 7.285, 14.54], [3.883, 4.614, 14.539], [-0.965, 3.458, 15.521], [-2.224, 7.909, 15.521], [1.553, 5.238, 15.521], [0.294, 9.689, 15.521], [0.44, 1.469, 16.51], [-0.819, 5.92, 16.51], [2.957, 3.249, 16.51], [1.698, 7.7, 16.51], [-3.151, 6.547, 17.508], [0.625, 3.876, 17.508], [-0.634, 8.327, 17.508], [3.143, 5.657, 17.508], [-1.707, 4.505, 18.507], [2.069, 1.834, 18.508], [0.81, 6.285, 18.507], [4.587, 3.615, 18.507], [-0.303, 2.516, 19.496], [-1.562, 6.967, 19.496], [2.215, 4.296, 19.496], [0.956, 8.748, 19.496], [-3.89, 7.591, 20.477], [-0.114, 4.92, 20.477], [-1.373, 9.371, 20.477], [2.404, 6.7, 20.476]]}, "structure_relaxed_in_r2scan": {"lattice_angstrom": [[5.035, 3.561, 0.0], [-5.035, 7.121, 0.0], [1.94, -1.596, 37.549]], "species": ["Si", "Si", "Si", "Si", "Si", "Si", "Si", "Si", "Mo", "Mo", "Mo", "Mo", "Si", "Si", "Si", "Si", "H", "H", "H", "H", "H", "H", "H", "H", "H", "H", "H", "H", "C", "C", "C", "C", "C", "C", "C", "C", "C", "C", "C", "C", "C", "C", "C", "C", "C", "C", "C", "C", "C", "C", "C", "C", "C", "C", "C", "C", "C", "C", "C", "C", "C", "C", "C", "C", "C", "C", "C", "C", "C", "C", "C", "C", "C", "C", "C", "C", "C", "C", "C", "C", "C", "C", "C", "C", "C", "C", "C", "C", "C", "C", "C", "C", "C", "C", "C", "C", "C", "C", "C", "C", "C", "C", "C", "C", "C", "C", "C", "C", "C", "C", "C", "C", "C", "C", "C", "C", "C", "C", "C", "C", "C", "C", "C", "C", "C", "C", "C", "C", "C", "C", "C", "C", "C", "C", "C", "C", "C", "C", "C", "C", "C", "C", "C", "C", "C", "C", "C", "C", "C", "C", "C", "C", "C", "C", "C", "C", "C", "C", "C", "C", "C", "C", "C", "C", "C", "C", "C", "C", "C", "C", "C", "C", "C", "C", "C", "C", "C", "C", "C", "C", "C", "C", "C", "C", "C", "C", "C", "C", "C", "C", "C", "C", "C", "C", "C", "C", "H", "H", "H", "H", "H", "H", "H", "H", "H", "H", "H", "H", "Si", "Si", "Si", "Si", "Mo", "Mo", "Mo", "Mo", "Si", "Si", "Si", "Si", "Si", "Si", "Si", "Si", "Mo", "Mo", "Mo", "Mo", "Si", "Si", "Si", "Si", "Si", "Si", "Si", "Si", "Mo", "Mo", "Mo", "Mo", "Si", "Si", "Si", "Si", "Si", "Si", "Si", "Si", "Mo", "Mo", "Mo", "Mo"], "cartesian_positions_angstrom": [[-1.852, 8.904, -16.058], [-4.369, 7.123, -16.058], [1.925, 6.233, -16.058], [-0.593, 4.453, -16.058], [-2.946, 5.11, -15.067], [0.83, 2.44, -15.066], [-0.428, 6.891, -15.066], [3.348, 4.22, -15.067], [-2.738, 7.487, -14.156], [-0.22, 9.269, -14.156], [-1.48, 3.038, -14.157], [1.039, 4.818, -14.156], [-0.017, 0.963, -13.251], [1.243, 7.194, -13.249], [-1.275, 5.413, -13.251], [2.503, 2.744, -13.251], [-0.002, 3.25, -10.331], [1.257, 4.768, -10.338], [1.255, 1.2, -10.333], [-0.009, 10.365, -10.332], [3.775, 4.769, -10.333], [2.514, 3.249, -10.331], [-1.264, 8.323, -10.33], [-2.525, 6.812, -10.332], [-1.264, 4.764, -10.33], [1.259, 8.33, -10.337], [2.517, 6.807, -10.333], [-0.007, 6.808, -10.332], [-0.003, 2.655, -9.416], [-1.26, 1.801, -9.416], [1.254, 1.796, -9.418], [-0.006, 9.775, -9.413], [-2.521, 6.216, -9.417], [2.512, 2.651, -9.416], [2.517, 6.215, -9.415], [1.257, 5.361, -9.421], [-0.006, 6.213, -9.416], [-1.265, 5.358, -9.413], [-1.264, 8.919, -9.415], [-3.78, 5.362, -9.419], [-3.779, 8.01, -8.184], [-0.003, 3.567, -8.184], [-2.521, 3.565, -8.183], [-1.262, 8.007, -8.183], [3.773, 4.449, -8.186], [1.256, 4.45, -8.188], [-0.002, 7.127, -8.187], [-1.263, 4.447, -8.184], [-5.038, 7.127, -8.184], [2.515, 3.565, -8.187], [-2.521, 7.126, -8.185], [1.256, 8.01, -8.189], [-1.261, 8.902, -6.923], [1.256, 5.342, -6.925], [2.516, 2.673, -6.924], [-1.261, 5.342, -6.924], [3.775, 5.342, -6.925], [2.516, 6.232, -6.922], [-0.003, 2.673, -6.923], [1.256, 1.783, -6.924], [-0.002, 9.793, -6.924], [1.257, 8.902, -6.926], [-2.52, 6.233, -6.923], [-0.003, 6.234, -6.925], [-0.0, 3.562, -5.664], [1.258, 4.451, -5.667], [-1.26, 4.451, -5.666], [2.518, 3.563, -5.665], [-0.001, 7.123, -5.664], [3.776, 4.453, -5.665], [2.516, 7.124, -5.664], [1.257, 8.012, -5.666], [-3.781, 8.013, -5.666], [-2.522, 7.123, -5.664], [-0.002, 0.001, -5.665], [-1.262, 8.009, -5.666], [1.257, 5.341, -4.407], [-0.002, 2.67, -4.406], [-1.261, 5.342, -4.407], [-1.262, 1.782, -4.405], [-0.003, 9.792, -4.406], [1.258, 1.782, -4.406], [-0.002, 6.231, -4.406], [2.516, 2.671, -4.407], [2.514, 6.232, -4.406], [-2.521, 6.231, -4.406], [-3.78, 5.341, -4.406], [-1.261, 8.901, -4.407], [-2.518, 7.121, -3.147], [1.259, 8.011, -3.147], [2.518, 3.561, -3.147], [-3.777, 8.011, -3.147], [0.0, 3.561, -3.147], [3.777, 4.451, -3.147], [0.0, 7.121, -3.147], [-1.259, 4.451, -3.147], [0.0, 0.0, -3.147], [-1.259, 8.011, -3.147], [-2.518, 3.561, -3.147], [1.259, 4.451, -3.147], [-1.259, 8.902, -1.888], [-2.518, 6.231, -1.888], [3.777, 5.341, -1.888], [2.518, 2.67, -1.888], [1.259, 5.341, -1.888], [0.0, 2.67, -1.888], [-3.777, 5.341, -1.888], [0.0, 6.231, -1.888], [1.259, 1.78, -1.888], [0.0, 9.792, -1.888], [-1.259, 5.341, -1.888], [2.518, 6.231, -1.888], [0.0, 0.0, -0.629], [-1.259, 8.011, -0.629], [0.0, 3.561, -0.629], [3.777, 4.451, -0.629], [-2.518, 3.561, -0.629], [1.259, 4.451, -0.629], [-2.518, 7.121, -0.629], [1.259, 8.011, -0.629], [2.518, 3.561, -0.629], [1.259, 0.89, -0.629], [0.0, 7.121, -0.629], [-1.259, 4.451, -0.629], [1.259, 1.78, 0.629], [0.0, 9.792, 0.629], [1.259, 5.341, 0.629], [0.0, 2.67, 0.629], [-1.259, 5.341, 0.629], [2.518, 6.231, 0.629], [-1.259, 8.902, 0.629], [-2.518, 6.231, 0.629], [-1.259, 1.78, 0.629], [2.518, 2.67, 0.629], [-3.777, 5.341, 0.629], [0.0, 6.231, 0.629], [2.518, 3.561, 1.888], [1.259, 0.89, 1.888], [-2.518, 3.561, 1.888], [1.259, 4.451, 1.888], [0.0, 7.121, 1.888], [-1.259, 4.451, 1.888], [0.0, 0.0, 1.888], [-1.259, 8.011, 1.888], [0.0, 3.561, 1.888], [3.777, 4.451, 1.888], [-2.518, 7.121, 1.888], [1.259, 8.011, 1.888], [-1.259, 1.78, 3.147], [2.518, 2.67, 3.147], [-1.259, 5.341, 3.147], [2.518, 6.231, 3.147], [-3.777, 5.341, 3.147], [0.0, 6.231, 3.147], [1.259, 1.78, 3.147], [0.0, 9.792, 3.147], [1.259, 5.341, 3.147], [0.0, 2.67, 3.147], [-1.259, 8.902, 3.147], [-2.518, 6.231, 3.147], [-0.0, 7.12, 4.406], [-0.0, 3.563, 4.404], [-0.0, 0.001, 4.407], [-1.26, 4.452, 4.406], [3.776, 4.451, 4.406], [2.519, 3.56, 4.406], [1.258, 8.011, 4.406], [-2.518, 7.123, 4.405], [-2.518, 3.562, 4.404], [-1.258, 8.011, 4.406], [1.26, 4.45, 4.404], [-3.777, 8.012, 4.405], [2.52, 6.227, 5.663], [0.0, 2.669, 5.666], [-0.001, 6.224, 5.665], [-1.256, 1.784, 5.665], [-1.261, 5.344, 5.667], [-0.001, 9.787, 5.667], [-1.259, 8.903, 5.667], [-2.519, 6.228, 5.666], [1.261, 5.345, 5.664], [-3.777, 5.343, 5.667], [2.518, 2.668, 5.669], [1.258, 1.784, 5.666], [-1.258, 4.432, 6.898], [-2.516, 3.578, 6.894], [0.001, 3.581, 6.896], [3.778, 4.434, 6.895], [-1.259, 7.988, 6.894], [-2.519, 7.141, 6.896], [1.26, 4.432, 6.893], [-0.001, 0.02, 6.896], [1.258, 7.988, 6.895], [-0.001, 7.136, 6.896], [-3.778, 7.992, 6.897], [2.52, 3.581, 6.9], [3.778, 5.024, 7.815], [2.52, 6.547, 7.812], [0.002, 2.987, 7.812], [-1.258, 5.02, 7.818], [-0.003, 10.109, 7.813], [1.262, 5.024, 7.81], [-0.006, 6.544, 7.814], [1.258, 1.458, 7.817], [-1.259, 8.579, 7.812], [-2.52, 6.545, 7.812], [1.258, 8.578, 7.814], [2.52, 2.992, 7.819], [-0.666, 8.379, 10.718], [-3.184, 6.599, 10.717], [3.111, 5.709, 10.718], [0.593, 3.927, 10.719], [4.574, 3.634, 11.624], [2.056, 1.854, 11.624], [-1.72, 4.524, 11.624], [0.797, 6.304, 11.624], [1.006, 8.682, 12.534], [-0.254, 2.451, 12.534], [2.265, 4.231, 12.534], [-1.512, 6.901, 12.534], [-1.348, 9.339, 13.525], [2.428, 6.668, 13.526], [-3.866, 7.559, 13.525], [-0.089, 4.888, 13.526], [-2.425, 5.522, 14.551], [1.351, 2.851, 14.551], [0.092, 7.302, 14.551], [3.869, 4.632, 14.551], [-0.984, 3.483, 15.527], [-2.243, 7.934, 15.527], [1.534, 5.263, 15.527], [0.275, 9.714, 15.527], [0.44, 1.469, 16.513], [-0.818, 5.92, 16.513], [2.958, 3.249, 16.513], [1.699, 7.7, 16.513], [-3.148, 6.543, 17.508], [0.629, 3.872, 17.508], [-0.63, 8.323, 17.508], [3.147, 5.653, 17.508], [-1.7, 4.496, 18.504], [2.077, 1.825, 18.504], [0.818, 6.276, 18.504], [4.594, 3.606, 18.504], [-0.276, 2.481, 19.489], [-1.535, 6.932, 19.489], [2.242, 4.262, 19.489], [0.983, 8.712, 19.489], [-3.87, 7.564, 20.465], [-0.093, 4.894, 20.465], [-1.352, 9.344, 20.465], [2.424, 6.674, 20.465]]}}], "notes_on_the_results": {"notes": ["at hole barriers under 0.59 eV the Fermi level is inside r²SCAN's own valence band, whose holes may hold the barrier up"]}, "run_times": ["structure search with the learned potential PET-MAD, 4 runs (252 to 276 atoms): 1,309 to 2,363 s each on 16 vCPUs (AMD EPYC).", "r²SCAN relaxation in our DFT code, 4 runs (252 to 276 atoms): 284 to 534 s each on 16 vCPUs (AMD EPYC).", "r²SCAN single point in our DFT code, 4 runs (252 to 276 atoms): 475 to 668 s each on 16 vCPUs (AMD EPYC)."]}